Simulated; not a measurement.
{"material": "Na in Ni at 700 K", "family": "solutes at the grain boundaries of a chip's metals", "design": {"metal": "Ni", "solute": "Na", "kelvin": 700}, "subject": "A solute's segregation to high-angle grain boundaries of a metal", "method": "The DFT code: r²SCAN with PAW at 420 eV and Gaussian smearing of 0.2 eV, extrapolated to none, with spin where the host is Ni, and a starting spin on solutes that may keep one. One solute lies in a cube of 108 atoms, or at one of three high-angle boundaries in a periodic bicrystal of 88 to 100. The learned potential PET-OMat (or PET-MAD, for O and F in Ni) picks up to four sites at each, and DFT relaxes them. The boundaries' widths, the harmonic vibrations and the thermal expansion come from such a potential. White and Coghlan's isotherm combines the sites. Each energy is corrected, from DFT's stress, for the strain that the cell would release if the grain could swell or the boundary widen. The boundary's stiffness is the potential's.", "check_against_measurements": {"summary": "Fourteen pairs, eleven in Cu or Ni and one each in Al, Pt and Nb, were compared with tracer diffusion, Auger spectra, microanalysis and boundary energies (among them Divinski and co-workers' on Ag, Bi, Ge and Ni in Cu), whose methods can differ by 0.3 eV, and by 0.9 for Fe in Cu. The change between two solutes, which was tested only in Cu and Ni, was 0.28 eV off, against 0.46 for predicting no change (in Cu alone, 0.27 against 0.34), with 17 of 18 large changes in the right direction, and our values were on average 0.2 eV too strong, and up to 0.5, or 0.7 for Co in Nb, a metal that isn't offered because one of our boundaries in it is unsound. The measured values were about 0.6 of ours, so the error grows with the strength, and none stronger than −1.1 eV was checked outside Fe. In Fe, which isn't offered, ten pairs did worse than predicting no change (0.55 against 0.35). Six more pairs, whose measurements are probably only bounds, came out 0.2 to 0.7 eV stronger than those, and nothing checks a solute in Ag, the deepest site or the added volume. The clean boundaries' energies, which the reports print, failed a check against hot metals (0.92 J/m² in Cu, against 0.63).", "properties": {"free energy of segregation to the boundaries": {"bar": "missed, with an error in a change of 0.28 eV on the fourteen pairs that we picked after seeing the measurements and before calculating, which is just at the bar and beats the 0.46 of predicting no change, and of 0.47 eV, with 12 of 18 large changes in the right direction, under the rules as first written, where predicting no change gives 0.39", "least_change_taken_as_resolved": "0.55 eV"}}, "failed": {"a clean boundary's energy": "an error in a change of 0.60 in the logarithm, against a bar of 0.30 and 0.50 for predicting no change"}}, "limits": "Three ordered boundaries stand for a polycrystal's. The sites fill independently, so solutes neither attract nor repel one another, beyond their own images 7 to 10 Å away. Whether the solute would dissolve or precipitate isn't tested. A site is set aside if the boundary rebuilds around it and stays so without the solute. In the small cell one grain can slide about 1 Å towards a solute. Such sites are kept, and their number is rough. A solute with no preference comes out near −0.05 eV, since the sites that are counted can make several monolayers. A solute with spin starts from one state in each cell, and no lower one is sought. In test cells of non-magnetic metals, of which only Cu's had a grain boundary, other starts lowered none by more than 0.13 eV, except Co in Au (0.7 eV).", "values": [{"property": "volume that one dissolved atom adds", "value": 5.85, "unit": "Å³"}, {"property": "free energy of segregation to the boundaries", "value": -0.897, "unit": "eV"}, {"property": "segregation energy at the deepest site that was calculated", "value": -1.015, "unit": "eV"}], "free_energy_of_segregation_eV_by_kelvin": {"400": -0.904, "500": -0.898, "600": -0.896, "700": -0.897, "800": -0.9, "900": -0.904}, "report": "Ni is fcc here, with a = 3.478 Å and a bulk modulus of 220 GPa, and is ferromagnetic, with 0.80 µB an atom.\nIn the grain, Na (in place of one Ni, 12 neighbours at 2.53 Å and the next at 3.46) changes the volume by +5.85 Å³, or +56% of one Ni atom's. The learned potential PET-OMat relaxed that cell, and r²SCAN's forces on it were too small to ask for a further step.\nThe energy to move one Na from the grain to each site, without vibrations, so that a negative one attracts it. The learned potential PET-OMat picked and first relaxed these sites, and r²SCAN in the DFT code relaxed them further wherever its forces asked for that. A site's number names a place in that clean boundary, and is the same for every solute in this metal. Its count can take in other sites that are nearly alike.\n  Σ5(210) tilt, clean 1.42 J/m² at 0 K:\n    -1.01 eV, counted as 7.4 sites/nm² (in place of one Ni, 0.0 Å from site 3, 12 neighbours at 2.63–2.69 Å and the next at 3.42)\n    -0.97 eV, counted as 7.4 sites/nm² (in place of one Ni, 0.5 Å from site 2, 15 neighbours at 2.46–3.09 Å and the next at 3.45)\n    -0.91 eV, counted as 7.4 sites/nm² (in place of one Ni, 0.5 Å from site 2, 15 neighbours at 2.47–3.13 Å and the next at 3.42)\n  Σ9(221) tilt, clean 1.30 J/m² at 0 K:\n    -0.76 eV, counted as 11.0 sites/nm² (in place of one Ni, 0.4 Å from site 2, with like sites only 2.46 Å apart, 15 neighbours at 2.33–3.24 Å and the next at 3.52)\n    -0.40 eV, counted as 11.0 sites/nm² (in place of one Ni, 0.3 Å from site 3, with like sites only 2.46 Å apart, 13 neighbours at 2.46–3.06 Å and the next at 3.57)\n    -0.34 eV, counted as 11.0 sites/nm² (in place of one Ni, 0.3 Å from site 4, with like sites only 2.46 Å apart, 11 neighbours at 2.44–2.80 Å and the next at 3.11)\n  Σ5(100) twist, clean 1.24 J/m² at 0 K:\n    -0.83 eV, counted as 6.6 sites/nm² (in place of one Ni, 0.0 Å from site 2, 12 neighbours at 2.61–2.64 Å and the next at 3.38)\n    -0.76 eV, counted as 26.4 sites/nm² (in place of one Ni, 0.3 Å from site 1, with like sites only 2.27 Å apart, 11 neighbours at 2.37–2.84 Å and the next at 3.10)\n    Sites set aside, since the metal stayed rebuilt in the potential once the solute was gone: 1.\nTo the three boundaries together, at 700 K and a quarter of a monolayer, the free energy of segregation is -0.90 eV. It would be -0.89 without the vibrations and thermal expansion, which are the learned potential's, on the structures that it relaxed.", "cells": [{"cell": "clean grain", "dft_version": "0.2.0", "k_mesh": [6, 6, 6], "energy_eV": -631290.782181443, "stress_GPa": [[-0.0694, 0.0, 0.0], [0.0, -0.0694, -0.0], [0.0, -0.0, -0.0694]], "total_site_moment_bohr_magnetons": 86.29, "start_made_by": "the ideal lattice", "start_angstrom": {"symbols": ["Ni", "Ni", "Ni", "Ni", "Ni", "Ni", "Ni", "Ni", "Ni", "Ni", "Ni", "Ni", "Ni", "Ni", "Ni", "Ni", "Ni", "Ni", "Ni", "Ni", "Ni", "Ni", "Ni", "Ni", "Ni", "Ni", "Ni", "Ni", "Ni", "Ni", "Ni", "Ni", "Ni", "Ni", "Ni", "Ni", "Ni", "Ni", "Ni", "Ni", "Ni", "Ni", "Ni", "Ni", "Ni", "Ni", "Ni", "Ni", "Ni", "Ni", "Ni", "Ni", "Ni", "Ni", "Ni", "Ni", "Ni", "Ni", "Ni", "Ni", "Ni", "Ni", "Ni", "Ni", "Ni", "Ni", "Ni", "Ni", "Ni", "Ni", "Ni", "Ni", "Ni", "Ni", "Ni", "Ni", "Ni", "Ni", "Ni", "Ni", "Ni", "Ni", "Ni", "Ni", "Ni", "Ni", "Ni", "Ni", "Ni", "Ni", "Ni", "Ni", "Ni", "Ni", "Ni", "Ni", "Ni", "Ni", "Ni", "Ni", "Ni", "Ni", "Ni", "Ni", "Ni", "Ni", "Ni", "Ni"], "cell": [[10.4352, 0.0, 0.0], [0.0, 10.4352, 0.0], [0.0, 0.0, 10.4352]], "positions": [[0.0, 0.0, 0.0], [0.0, 1.7392, 1.7392], [1.7392, 0.0, 1.7392], [1.7392, 1.7392, 0.0], [0.0, 0.0, 3.4784], [0.0, 1.7392, 5.2176], [1.7392, 0.0, 5.2176], [1.7392, 1.7392, 3.4784], [0.0, 0.0, 6.9568], [0.0, 1.7392, 8.696], [1.7392, 0.0, 8.696], [1.7392, 1.7392, 6.9568], [0.0, 3.4784, 0.0], [0.0, 5.2176, 1.7392], [1.7392, 3.4784, 1.7392], [1.7392, 5.2176, 0.0], [0.0, 3.4784, 3.4784], [0.0, 5.2176, 5.2176], [1.7392, 3.4784, 5.2176], [1.7392, 5.2176, 3.4784], [0.0, 3.4784, 6.9568], [0.0, 5.2176, 8.696], [1.7392, 3.4784, 8.696], [1.7392, 5.2176, 6.9568], [0.0, 6.9568, 0.0], [0.0, 8.696, 1.7392], [1.7392, 6.9568, 1.7392], [1.7392, 8.696, 0.0], [0.0, 6.9568, 3.4784], [0.0, 8.696, 5.2176], [1.7392, 6.9568, 5.2176], [1.7392, 8.696, 3.4784], [0.0, 6.9568, 6.9568], [0.0, 8.696, 8.696], [1.7392, 6.9568, 8.696], [1.7392, 8.696, 6.9568], [3.4784, 0.0, 0.0], [3.4784, 1.7392, 1.7392], [5.2176, 0.0, 1.7392], [5.2176, 1.7392, 0.0], [3.4784, 0.0, 3.4784], [3.4784, 1.7392, 5.2176], [5.2176, 0.0, 5.2176], [5.2176, 1.7392, 3.4784], [3.4784, 0.0, 6.9568], [3.4784, 1.7392, 8.696], [5.2176, 0.0, 8.696], [5.2176, 1.7392, 6.9568], [3.4784, 3.4784, 0.0], [3.4784, 5.2176, 1.7392], [5.2176, 3.4784, 1.7392], [5.2176, 5.2176, 0.0], [3.4784, 3.4784, 3.4784], [3.4784, 5.2176, 5.2176], [5.2176, 3.4784, 5.2176], [5.2176, 5.2176, 3.4784], [3.4784, 3.4784, 6.9568], [3.4784, 5.2176, 8.696], [5.2176, 3.4784, 8.696], [5.2176, 5.2176, 6.9568], [3.4784, 6.9568, 0.0], [3.4784, 8.696, 1.7392], [5.2176, 6.9568, 1.7392], [5.2176, 8.696, 0.0], [3.4784, 6.9568, 3.4784], [3.4784, 8.696, 5.2176], [5.2176, 6.9568, 5.2176], [5.2176, 8.696, 3.4784], [3.4784, 6.9568, 6.9568], [3.4784, 8.696, 8.696], [5.2176, 6.9568, 8.696], [5.2176, 8.696, 6.9568], [6.9568, 0.0, 0.0], [6.9568, 1.7392, 1.7392], [8.696, 0.0, 1.7392], [8.696, 1.7392, 0.0], [6.9568, 0.0, 3.4784], [6.9568, 1.7392, 5.2176], [8.696, 0.0, 5.2176], [8.696, 1.7392, 3.4784], [6.9568, 0.0, 6.9568], [6.9568, 1.7392, 8.696], [8.696, 0.0, 8.696], [8.696, 1.7392, 6.9568], [6.9568, 3.4784, 0.0], [6.9568, 5.2176, 1.7392], [8.696, 3.4784, 1.7392], [8.696, 5.2176, 0.0], [6.9568, 3.4784, 3.4784], [6.9568, 5.2176, 5.2176], [8.696, 3.4784, 5.2176], [8.696, 5.2176, 3.4784], [6.9568, 3.4784, 6.9568], [6.9568, 5.2176, 8.696], [8.696, 3.4784, 8.696], [8.696, 5.2176, 6.9568], [6.9568, 6.9568, 0.0], [6.9568, 8.696, 1.7392], [8.696, 6.9568, 1.7392], [8.696, 8.696, 0.0], [6.9568, 6.9568, 3.4784], [6.9568, 8.696, 5.2176], [8.696, 6.9568, 5.2176], [8.696, 8.696, 3.4784], [6.9568, 6.9568, 6.9568], [6.9568, 8.696, 8.696], [8.696, 6.9568, 8.696], [8.696, 8.696, 6.9568]]}, "relaxed_by_dft_angstrom": {"symbols": ["Ni", "Ni", "Ni", "Ni", "Ni", "Ni", "Ni", "Ni", "Ni", "Ni", "Ni", "Ni", "Ni", "Ni", "Ni", "Ni", "Ni", "Ni", "Ni", "Ni", "Ni", "Ni", "Ni", "Ni", "Ni", "Ni", "Ni", "Ni", "Ni", "Ni", "Ni", "Ni", "Ni", "Ni", "Ni", "Ni", "Ni", "Ni", "Ni", "Ni", "Ni", "Ni", "Ni", "Ni", "Ni", "Ni", "Ni", "Ni", "Ni", "Ni", "Ni", "Ni", "Ni", "Ni", "Ni", "Ni", "Ni", "Ni", "Ni", "Ni", "Ni", "Ni", "Ni", "Ni", "Ni", "Ni", "Ni", "Ni", "Ni", "Ni", "Ni", "Ni", "Ni", "Ni", "Ni", "Ni", "Ni", "Ni", "Ni", "Ni", "Ni", "Ni", "Ni", "Ni", "Ni", "Ni", "Ni", "Ni", "Ni", "Ni", "Ni", "Ni", "Ni", "Ni", "Ni", "Ni", "Ni", "Ni", "Ni", "Ni", "Ni", "Ni", "Ni", "Ni", "Ni", "Ni", "Ni", "Ni"], "cell": [[10.4352, 0.0, 0.0], [0.0, 10.4352, 0.0], [0.0, 0.0, 10.4352]], "positions": [[-0.0, -0.0, -0.0], [-0.0, 1.7392, 1.7392], [1.7392, -0.0, 1.7392], [1.7392, 1.7392, -0.0], [-0.0, -0.0, 3.4784], [-0.0, 1.7392, 5.2176], [1.7392, -0.0, 5.2176], [1.7392, 1.7392, 3.4784], [-0.0, -0.0, 6.9568], [-0.0, 1.7392, 8.696], [1.7392, -0.0, 8.696], [1.7392, 1.7392, 6.9568], [-0.0, 3.4784, -0.0], [-0.0, 5.2176, 1.7392], [1.7392, 3.4784, 1.7392], [1.7392, 5.2176, -0.0], [-0.0, 3.4784, 3.4784], [-0.0, 5.2176, 5.2176], [1.7392, 3.4784, 5.2176], [1.7392, 5.2176, 3.4784], [-0.0, 3.4784, 6.9568], [-0.0, 5.2176, 8.696], [1.7392, 3.4784, 8.696], [1.7392, 5.2176, 6.9568], [-0.0, 6.9568, -0.0], [-0.0, 8.696, 1.7392], [1.7392, 6.9568, 1.7392], [1.7392, 8.696, -0.0], [-0.0, 6.9568, 3.4784], [-0.0, 8.696, 5.2176], [1.7392, 6.9568, 5.2176], [1.7392, 8.696, 3.4784], [-0.0, 6.9568, 6.9568], [-0.0, 8.696, 8.696], [1.7392, 6.9568, 8.696], [1.7392, 8.696, 6.9568], [3.4784, -0.0, -0.0], [3.4784, 1.7392, 1.7392], [5.2176, -0.0, 1.7392], [5.2176, 1.7392, -0.0], [3.4784, -0.0, 3.4784], [3.4784, 1.7392, 5.2176], [5.2176, -0.0, 5.2176], [5.2176, 1.7392, 3.4784], [3.4784, -0.0, 6.9568], [3.4784, 1.7392, 8.696], [5.2176, -0.0, 8.696], [5.2176, 1.7392, 6.9568], [3.4784, 3.4784, -0.0], [3.4784, 5.2176, 1.7392], [5.2176, 3.4784, 1.7392], [5.2176, 5.2176, -0.0], [3.4784, 3.4784, 3.4784], [3.4784, 5.2176, 5.2176], [5.2176, 3.4784, 5.2176], [5.2176, 5.2176, 3.4784], [3.4784, 3.4784, 6.9568], [3.4784, 5.2176, 8.696], [5.2176, 3.4784, 8.696], [5.2176, 5.2176, 6.9568], [3.4784, 6.9568, -0.0], [3.4784, 8.696, 1.7392], [5.2176, 6.9568, 1.7392], [5.2176, 8.696, -0.0], [3.4784, 6.9568, 3.4784], [3.4784, 8.696, 5.2176], [5.2176, 6.9568, 5.2176], [5.2176, 8.696, 3.4784], [3.4784, 6.9568, 6.9568], [3.4784, 8.696, 8.696], [5.2176, 6.9568, 8.696], [5.2176, 8.696, 6.9568], [6.9568, -0.0, -0.0], [6.9568, 1.7392, 1.7392], [8.696, -0.0, 1.7392], [8.696, 1.7392, -0.0], [6.9568, -0.0, 3.4784], [6.9568, 1.7392, 5.2176], [8.696, -0.0, 5.2176], [8.696, 1.7392, 3.4784], [6.9568, -0.0, 6.9568], [6.9568, 1.7392, 8.696], [8.696, -0.0, 8.696], [8.696, 1.7392, 6.9568], [6.9568, 3.4784, -0.0], [6.9568, 5.2176, 1.7392], [8.696, 3.4784, 1.7392], [8.696, 5.2176, -0.0], [6.9568, 3.4784, 3.4784], [6.9568, 5.2176, 5.2176], [8.696, 3.4784, 5.2176], [8.696, 5.2176, 3.4784], [6.9568, 3.4784, 6.9568], [6.9568, 5.2176, 8.696], [8.696, 3.4784, 8.696], [8.696, 5.2176, 6.9568], [6.9568, 6.9568, -0.0], [6.9568, 8.696, 1.7392], [8.696, 6.9568, 1.7392], [8.696, 8.696, -0.0], [6.9568, 6.9568, 3.4784], [6.9568, 8.696, 5.2176], [8.696, 6.9568, 5.2176], [8.696, 8.696, 3.4784], [6.9568, 6.9568, 6.9568], [6.9568, 8.696, 8.696], [8.696, 6.9568, 8.696], [8.696, 8.696, 6.9568]]}}, {"cell": "grain with one Na", "site": "in place of one Ni, 12 neighbours at 2.53 Å and the next at 3.46", "energy_from_the_grain_eV": 0.0, "dft_version": "0.2.0", "k_mesh": [6, 6, 6], "energy_eV": -626931.7608396403, "stress_GPa": [[-1.2031, -0.0, -0.0], [-0.0, -1.2031, -0.0], [-0.0, -0.0, -1.2031]], "total_site_moment_bohr_magnetons": 84.94, "start_made_by": "relaxation in the learned potential PET-OMat", "start_angstrom": {"symbols": ["Na", "Ni", "Ni", "Ni", "Ni", "Ni", "Ni", "Ni", "Ni", "Ni", "Ni", "Ni", "Ni", "Ni", "Ni", "Ni", "Ni", "Ni", "Ni", "Ni", "Ni", "Ni", "Ni", "Ni", "Ni", "Ni", "Ni", "Ni", "Ni", "Ni", "Ni", "Ni", "Ni", "Ni", "Ni", "Ni", "Ni", "Ni", "Ni", "Ni", "Ni", "Ni", "Ni", "Ni", "Ni", "Ni", "Ni", "Ni", "Ni", "Ni", "Ni", "Ni", "Ni", "Ni", "Ni", "Ni", "Ni", "Ni", "Ni", "Ni", "Ni", "Ni", "Ni", "Ni", "Ni", "Ni", "Ni", "Ni", "Ni", "Ni", "Ni", "Ni", "Ni", "Ni", "Ni", "Ni", "Ni", "Ni", "Ni", "Ni", "Ni", "Ni", "Ni", "Ni", "Ni", "Ni", "Ni", "Ni", "Ni", "Ni", "Ni", "Ni", "Ni", "Ni", "Ni", "Ni", "Ni", "Ni", "Ni", "Ni", "Ni", "Ni", "Ni", "Ni", "Ni", "Ni", "Ni", "Ni"], "cell": [[10.4352, 0.0, 0.0], [0.0, 10.4352, 0.0], [0.0, 0.0, 10.4352]], "positions": [[0.001142, 0.002503, 0.005775], [0.001142, 1.79093, 1.794202], [1.789568, 0.002503, 1.794202], [1.789568, 1.79093, 0.005775], [0.001142, 0.002503, 3.463868], [0.001142, 1.739923, 5.223375], [1.738561, 0.002503, 5.223375], [1.745669, 1.747031, 3.492343], [0.001142, 0.002503, 6.982882], [0.001142, 1.79093, 8.652549], [1.789568, 0.002503, 8.652549], [1.745669, 1.747031, 6.954407], [0.001142, 3.460596, 0.005775], [0.001142, 5.220103, 1.743195], [1.745669, 3.489071, 1.750303], [1.738561, 5.220103, 0.005775], [0.001142, 3.500636, 3.503908], [0.001142, 5.220103, 5.223375], [1.745929, 3.483561, 5.223375], [1.745929, 5.220103, 3.486833], [0.001142, 3.500636, 6.942842], [0.001142, 5.220103, 8.703555], [1.745669, 3.489071, 8.696447], [1.745929, 5.220103, 6.959917], [0.001142, 6.97961, 0.005775], [0.001142, 8.649277, 1.794202], [1.745669, 6.951135, 1.750303], [1.789568, 8.649277, 0.005775], [0.001142, 6.93957, 3.503908], [0.001142, 8.700283, 5.223375], [1.745929, 6.956645, 5.223375], [1.745669, 8.693175, 3.492343], [0.001142, 6.93957, 6.942842], [0.001142, 8.649277, 8.652549], [1.745669, 6.951135, 8.696447], [1.745669, 8.693175, 6.954407], [3.459235, 0.002503, 0.005775], [3.48771, 1.747031, 1.750303], [5.218742, 0.002503, 1.743195], [5.218742, 1.739923, 0.005775], [3.499275, 0.002503, 3.503908], [3.4822, 1.74729, 5.223375], [5.218742, 0.002503, 5.223375], [5.218742, 1.74729, 3.486833], [3.499275, 0.002503, 6.942842], [3.48771, 1.747031, 8.696447], [5.218742, 0.002503, 8.703555], [5.218742, 1.74729, 6.959917], [3.499275, 3.500636, 0.005775], [3.4822, 5.220103, 1.750562], [5.218742, 3.483561, 1.750562], [5.218742, 5.220103, 0.005775], [3.481449, 3.48281, 3.486082], [3.482417, 5.220103, 5.223375], [5.218742, 3.483778, 5.223375], [5.218742, 5.220103, 3.48705], [3.481449, 3.48281, 6.960668], [3.4822, 5.220103, 8.696188], [5.218742, 3.483561, 8.696188], [5.218742, 5.220103, 6.9597], [3.499275, 6.93957, 0.005775], [3.48771, 8.693175, 1.750303], [5.218742, 6.956645, 1.750562], [5.218742, 8.700283, 0.005775], [3.481449, 6.957396, 3.486082], [3.4822, 8.692916, 5.223375], [5.218742, 6.956428, 5.223375], [5.218742, 8.692916, 3.486833], [3.481449, 6.957396, 6.960668], [3.48771, 8.693175, 8.696447], [5.218742, 6.956645, 8.696188], [5.218742, 8.692916, 6.959917], [6.978248, 0.002503, 0.005775], [6.949773, 1.747031, 1.750303], [8.647915, 0.002503, 1.794202], [8.647915, 1.79093, 0.005775], [6.938209, 0.002503, 3.503908], [6.955283, 1.74729, 5.223375], [8.698922, 0.002503, 5.223375], [8.691814, 1.747031, 3.492343], [6.938209, 0.002503, 6.942842], [6.949773, 1.747031, 8.696447], [8.647915, 0.002503, 8.652549], [8.691814, 1.747031, 6.954407], [6.938209, 3.500636, 0.005775], [6.955283, 5.220103, 1.750562], [8.691814, 3.489071, 1.750303], [8.698922, 5.220103, 0.005775], [6.956034, 3.48281, 3.486082], [6.955066, 5.220103, 5.223375], [8.691554, 3.483561, 5.223375], [8.691554, 5.220103, 3.486833], [6.956034, 3.48281, 6.960668], [6.955283, 5.220103, 8.696188], [8.691814, 3.489071, 8.696447], [8.691554, 5.220103, 6.959917], [6.938209, 6.93957, 0.005775], [6.949773, 8.693175, 1.750303], [8.691814, 6.951135, 1.750303], [8.647915, 8.649277, 0.005775], [6.956034, 6.957396, 3.486082], [6.955283, 8.692916, 5.223375], [8.691554, 6.956645, 5.223375], [8.691814, 8.693175, 3.492343], [6.956034, 6.957396, 6.960668], [6.949773, 8.693175, 8.696447], [8.691814, 6.951135, 8.696447], [8.691814, 8.693175, 6.954407]]}, "relaxed_by_dft_angstrom": {"symbols": ["Na", "Ni", "Ni", "Ni", "Ni", "Ni", "Ni", "Ni", "Ni", "Ni", "Ni", "Ni", "Ni", "Ni", "Ni", "Ni", "Ni", "Ni", "Ni", "Ni", "Ni", "Ni", "Ni", "Ni", "Ni", "Ni", "Ni", "Ni", "Ni", "Ni", "Ni", "Ni", "Ni", "Ni", "Ni", "Ni", "Ni", "Ni", "Ni", "Ni", "Ni", "Ni", "Ni", "Ni", "Ni", "Ni", "Ni", "Ni", "Ni", "Ni", "Ni", "Ni", "Ni", "Ni", "Ni", "Ni", "Ni", "Ni", "Ni", "Ni", "Ni", "Ni", "Ni", "Ni", "Ni", "Ni", "Ni", "Ni", "Ni", "Ni", "Ni", "Ni", "Ni", "Ni", "Ni", "Ni", "Ni", "Ni", "Ni", "Ni", "Ni", "Ni", "Ni", "Ni", "Ni", "Ni", "Ni", "Ni", "Ni", "Ni", "Ni", "Ni", "Ni", "Ni", "Ni", "Ni", "Ni", "Ni", "Ni", "Ni", "Ni", "Ni", "Ni", "Ni", "Ni", "Ni", "Ni", "Ni"], "cell": [[10.4352, 0.0, 0.0], [0.0, 10.4352, 0.0], [0.0, 0.0, 10.4352]], "positions": [[0.001142, 0.002503, 0.005775], [0.001142, 1.79093, 1.794202], [1.789568, 0.002503, 1.794202], [1.789568, 1.79093, 0.005775], [0.001142, 0.002503, 3.463868], [0.001142, 1.739923, 5.223375], [1.738562, 0.002503, 5.223375], [1.74567, 1.747031, 3.492343], [0.001142, 0.002503, 6.982882], [0.001142, 1.79093, 8.652549], [1.789568, 0.002503, 8.652549], [1.74567, 1.747031, 6.954407], [0.001142, 3.460596, 0.005775], [0.001142, 5.220103, 1.743195], [1.74567, 3.489071, 1.750303], [1.738562, 5.220103, 0.005775], [0.001142, 3.500636, 3.503908], [0.001142, 5.220103, 5.223375], [1.745929, 3.483561, 5.223375], [1.745929, 5.220103, 3.486833], [0.001142, 3.500636, 6.942842], [0.001142, 5.220103, 8.703555], [1.74567, 3.489071, 8.696447], [1.745929, 5.220103, 6.959917], [0.001142, 6.97961, 0.005775], [0.001142, 8.649277, 1.794202], [1.74567, 6.951135, 1.750303], [1.789568, 8.649277, 0.005775], [0.001142, 6.93957, 3.503908], [0.001142, 8.700283, 5.223375], [1.745929, 6.956645, 5.223375], [1.74567, 8.693175, 3.492343], [0.001142, 6.93957, 6.942842], [0.001142, 8.649277, 8.652549], [1.74567, 6.951135, 8.696447], [1.74567, 8.693175, 6.954407], [3.459235, 0.002503, 0.005775], [3.48771, 1.747031, 1.750303], [5.218742, 0.002503, 1.743195], [5.218742, 1.739923, 0.005775], [3.499275, 0.002503, 3.503908], [3.4822, 1.74729, 5.223375], [5.218742, 0.002503, 5.223375], [5.218742, 1.74729, 3.486833], [3.499275, 0.002503, 6.942842], [3.48771, 1.747031, 8.696447], [5.218742, 0.002503, 8.703555], [5.218742, 1.74729, 6.959917], [3.499275, 3.500636, 0.005775], [3.4822, 5.220103, 1.750562], [5.218742, 3.483561, 1.750562], [5.218742, 5.220103, 0.005775], [3.481449, 3.48281, 3.486082], [3.482417, 5.220103, 5.223375], [5.218742, 3.483778, 5.223375], [5.218742, 5.220103, 3.48705], [3.481449, 3.48281, 6.960668], [3.4822, 5.220103, 8.696188], [5.218742, 3.483561, 8.696188], [5.218742, 5.220103, 6.9597], [3.499275, 6.93957, 0.005775], [3.48771, 8.693175, 1.750303], [5.218742, 6.956645, 1.750562], [5.218742, 8.700283, 0.005775], [3.481449, 6.957396, 3.486082], [3.4822, 8.692916, 5.223375], [5.218742, 6.956428, 5.223375], [5.218742, 8.692916, 3.486833], [3.481449, 6.957396, 6.960668], [3.48771, 8.693175, 8.696447], [5.218742, 6.956645, 8.696188], [5.218742, 8.692916, 6.959917], [6.978249, 0.002503, 0.005775], [6.949774, 1.747031, 1.750303], [8.647915, 0.002503, 1.794202], [8.647915, 1.79093, 0.005775], [6.938209, 0.002503, 3.503908], [6.955284, 1.74729, 5.223375], [8.698922, 0.002503, 5.223375], [8.691814, 1.747031, 3.492343], [6.938209, 0.002503, 6.942842], [6.949774, 1.747031, 8.696447], [8.647915, 0.002503, 8.652549], [8.691814, 1.747031, 6.954407], [6.938209, 3.500636, 0.005775], [6.955284, 5.220103, 1.750562], [8.691814, 3.489071, 1.750303], [8.698922, 5.220103, 0.005775], [6.956035, 3.48281, 3.486082], [6.955067, 5.220103, 5.223375], [8.691555, 3.483561, 5.223375], [8.691555, 5.220103, 3.486833], [6.956035, 3.48281, 6.960668], [6.955284, 5.220103, 8.696188], [8.691814, 3.489071, 8.696447], [8.691555, 5.220103, 6.959917], [6.938209, 6.93957, 0.005775], [6.949774, 8.693175, 1.750303], [8.691814, 6.951135, 1.750303], [8.647915, 8.649277, 0.005775], [6.956035, 6.957396, 3.486082], [6.955284, 8.692916, 5.223375], [8.691555, 6.956645, 5.223375], [8.691814, 8.693175, 3.492343], [6.956035, 6.957396, 6.960668], [6.949774, 8.693175, 8.696447], [8.691814, 6.951135, 8.696447], [8.691814, 8.693175, 6.954407]]}}, {"cell": "clean Σ5(210) tilt boundary", "dft_version": "0.2.0", "k_mesh": [5, 4, 2], "energy_eV": -514375.4687607335, "stress_GPa": [[2.1371, 0.0001, -0.1348], [0.0001, 3.2277, -0.0637], [-0.1348, -0.0637, -0.5934]], "total_site_moment_bohr_magnetons": 72.12, "start_made_by": "relaxation in the learned potential PET-OMat", "start_angstrom": {"symbols": ["Ni", "Ni", "Ni", "Ni", "Ni", "Ni", "Ni", "Ni", "Ni", "Ni", "Ni", "Ni", "Ni", "Ni", "Ni", "Ni", "Ni", "Ni", "Ni", "Ni", "Ni", "Ni", "Ni", "Ni", "Ni", "Ni", "Ni", "Ni", "Ni", "Ni", "Ni", "Ni", "Ni", "Ni", "Ni", "Ni", "Ni", "Ni", "Ni", "Ni", "Ni", "Ni", "Ni", "Ni", "Ni", "Ni", "Ni", "Ni", "Ni", "Ni", "Ni", "Ni", "Ni", "Ni", "Ni", "Ni", "Ni", "Ni", "Ni", "Ni", "Ni", "Ni", "Ni", "Ni", "Ni", "Ni", "Ni", "Ni", "Ni", "Ni", "Ni", "Ni", "Ni", "Ni", "Ni", "Ni", "Ni", "Ni", "Ni", "Ni", "Ni", "Ni", "Ni", "Ni", "Ni", "Ni", "Ni", "Ni"], "cell": [[6.9568, 0.0, 0.0], [0.0, 7.777939, -0.0], [-0.028987, 1.490772, 17.769768]], "positions": [[1.725689, 1.976491, 14.00694], [3.465594, 3.524766, 14.529342], [1.725414, 5.067471, 15.390601], [1.724205, 2.766764, 16.230009], [3.46329, 4.294978, 16.908952], [6.940482, 1.99427, 17.748361], [1.750888, 2.046204, 0.839851], [3.490792, 3.594479, 1.362253], [3.485547, 1.214253, 2.464736], [1.741833, 2.018969, 4.109696], [1.741341, 7.460923, 3.548519], [6.948535, 8.245686, 12.904457], [1.735941, 1.999016, 11.820674], [3.474649, 3.552001, 11.259497], [3.475516, 1.204352, 10.425096], [1.737266, 2.798121, 9.601908], [1.737673, 8.230225, 8.861344], [3.477462, 2.002513, 8.084547], [1.73902, 3.568457, 7.284646], [1.739609, 1.229714, 6.507849], [3.479215, 2.772849, 5.767285], [3.480165, 0.477648, 4.944097], [3.464889, 5.86546, 14.00694], [5.204794, 7.413736, 14.529342], [3.464614, 8.956441, 15.390601], [3.463405, 6.655733, 16.230009], [5.20249, 8.183947, 16.908952], [1.722882, 5.88324, 17.748361], [3.490088, 5.935173, 0.839851], [5.229992, 7.483448, 1.362253], [5.224747, 5.103223, 2.464736], [3.481033, 5.907939, 4.109696], [3.480541, 3.571954, 3.548519], [1.730935, 4.356716, 12.904457], [3.475141, 5.887986, 11.820674], [5.213849, 7.44097, 11.259497], [5.214716, 5.093322, 10.425096], [3.476466, 6.68709, 9.601908], [3.476873, 4.341256, 8.861344], [5.216662, 5.891482, 8.084547], [3.47822, 7.457426, 7.284646], [3.478809, 5.118683, 6.507849], [5.218415, 6.661819, 5.767285], [5.219365, 4.366617, 4.944097], [5.204089, 1.976491, 14.00694], [6.943994, 3.524766, 14.529342], [5.203814, 5.067471, 15.390601], [5.202605, 2.766764, 16.230009], [6.94169, 4.294978, 16.908952], [3.462082, 1.99427, 17.748361], [5.229288, 2.046204, 0.839851], [6.969192, 3.594479, 1.362253], [6.963947, 1.214253, 2.464736], [5.220233, 2.018969, 4.109696], [5.219741, 7.460923, 3.548519], [3.470135, 8.245686, 12.904457], [5.214341, 1.999016, 11.820674], [6.953049, 3.552001, 11.259497], [6.953916, 1.204352, 10.425096], [5.215666, 2.798121, 9.601908], [5.216073, 8.230225, 8.861344], [6.955862, 2.002513, 8.084547], [5.21742, 3.568457, 7.284646], [5.218009, 1.229714, 6.507849], [6.957615, 2.772849, 5.767285], [6.958565, 0.477648, 4.944097], [6.943289, 5.86546, 14.00694], [1.726394, 7.413736, 14.529342], [6.943014, 8.956441, 15.390601], [6.941805, 6.655733, 16.230009], [1.72409, 8.183947, 16.908952], [5.201282, 5.88324, 17.748361], [6.968488, 5.935173, 0.839851], [1.751592, 7.483448, 1.362253], [1.746347, 5.103223, 2.464736], [6.959433, 5.907939, 4.109696], [6.958941, 3.571954, 3.548519], [5.209335, 4.356716, 12.904457], [6.953541, 5.887986, 11.820674], [1.735449, 7.44097, 11.259497], [1.736316, 5.093322, 10.425096], [6.954866, 6.68709, 9.601908], [6.955273, 4.341256, 8.861344], [1.738262, 5.891482, 8.084547], [6.95662, 7.457426, 7.284646], [6.957209, 5.118683, 6.507849], [1.740015, 6.661819, 5.767285], [1.740965, 4.366617, 4.944097]]}, "relaxed_by_dft_angstrom": {"symbols": ["Ni", "Ni", "Ni", "Ni", "Ni", "Ni", "Ni", "Ni", "Ni", "Ni", "Ni", "Ni", "Ni", "Ni", "Ni", "Ni", "Ni", "Ni", "Ni", "Ni", "Ni", "Ni", "Ni", "Ni", "Ni", "Ni", "Ni", "Ni", "Ni", "Ni", "Ni", "Ni", "Ni", "Ni", "Ni", "Ni", "Ni", "Ni", "Ni", "Ni", "Ni", "Ni", "Ni", "Ni", "Ni", "Ni", "Ni", "Ni", "Ni", "Ni", "Ni", "Ni", "Ni", "Ni", "Ni", "Ni", "Ni", "Ni", "Ni", "Ni", "Ni", "Ni", "Ni", "Ni", "Ni", "Ni", "Ni", "Ni", "Ni", "Ni", "Ni", "Ni", "Ni", "Ni", "Ni", "Ni", "Ni", "Ni", "Ni", "Ni", "Ni", "Ni", "Ni", "Ni", "Ni", "Ni", "Ni", "Ni"], "cell": [[6.9568, 0.0, 0.0], [0.0, 7.777939, 0.0], [-0.028987, 1.490772, 17.769768]], "positions": [[1.725985, 1.972552, 14.000252], [3.465675, 3.532944, 14.53777], [1.725301, 5.07047, 15.395501], [1.724402, 2.764962, 16.223142], [3.463093, 4.296779, 16.915819], [6.940594, 1.991271, 17.74346], [1.750807, 2.038026, 0.831423], [3.490496, 3.598417, 1.368941], [3.485881, 1.221099, 2.466996], [1.742325, 2.009432, 4.12137], [1.741879, 7.462393, 3.549347], [6.948201, 8.238841, 12.902197], [1.735403, 1.997546, 11.819846], [3.474157, 3.561537, 11.247823], [3.475233, 1.210341, 10.416541], [1.736974, 2.797215, 9.600503], [1.737571, 8.229402, 8.856808], [3.477402, 2.004237, 8.085435], [1.739079, 3.566733, 7.283758], [1.739711, 1.230537, 6.512385], [3.479508, 2.773755, 5.76869], [3.480449, 0.471659, 4.952652], [3.465185, 5.861522, 14.000252], [5.204875, 7.421913, 14.53777], [3.464501, 8.95944, 15.395501], [3.463602, 6.653932, 16.223142], [5.202293, 8.185749, 16.915819], [1.722994, 5.880241, 17.74346], [3.490007, 5.926995, 0.831423], [5.229696, 7.487387, 1.368941], [5.225081, 5.110068, 2.466996], [3.481525, 5.898402, 4.12137], [3.481079, 3.573424, 3.549347], [1.730601, 4.349871, 12.902197], [3.474603, 5.886515, 11.819846], [5.213357, 7.450507, 11.247823], [5.214433, 5.09931, 10.416541], [3.476174, 6.686184, 9.600503], [3.476771, 4.340433, 8.856808], [5.216602, 5.893207, 8.085435], [3.478279, 7.455702, 7.283758], [3.478911, 5.119506, 6.512385], [5.218708, 6.662724, 5.76869], [5.219649, 4.360629, 4.952652], [5.204385, 1.972552, 14.000252], [6.944075, 3.532944, 14.53777], [5.203701, 5.07047, 15.395501], [5.202802, 2.764962, 16.223142], [6.941493, 4.296779, 16.915819], [3.462194, 1.991271, 17.74346], [5.229207, 2.038026, 0.831423], [6.968896, 3.598417, 1.368941], [6.964281, 1.221099, 2.466996], [5.220725, 2.009432, 4.12137], [5.220279, 7.462393, 3.549347], [3.469801, 8.238841, 12.902197], [5.213803, 1.997546, 11.819846], [6.952557, 3.561537, 11.247823], [6.953633, 1.210341, 10.416541], [5.215374, 2.797215, 9.600503], [5.215971, 8.229402, 8.856808], [6.955802, 2.004237, 8.085435], [5.217479, 3.566733, 7.283758], [5.218111, 1.230537, 6.512385], [6.957908, 2.773755, 5.76869], [6.958849, 0.471659, 4.952652], [6.943585, 5.861522, 14.000252], [1.726475, 7.421913, 14.53777], [6.942901, 8.95944, 15.395501], [6.942002, 6.653932, 16.223142], [1.723893, 8.185749, 16.915819], [5.201394, 5.880241, 17.74346], [6.968407, 5.926995, 0.831423], [1.751296, 7.487387, 1.368941], [1.746681, 5.110068, 2.466996], [6.959925, 5.898402, 4.12137], [6.959479, 3.573424, 3.549347], [5.209001, 4.349871, 12.902197], [6.953003, 5.886515, 11.819846], [1.734957, 7.450507, 11.247823], [1.736033, 5.09931, 10.416541], [6.954574, 6.686184, 9.600503], [6.955171, 4.340433, 8.856808], [1.738202, 5.893207, 8.085435], [6.956679, 7.455702, 7.283758], [6.957311, 5.119506, 6.512385], [1.740308, 6.662724, 5.76869], [1.741249, 4.360629, 4.952652]]}}, {"cell": "Σ5(210) tilt boundary with one Na", "site": "in place of one Ni, 0.0 Å from site 3, 12 neighbours at 2.63–2.69 Å and the next at 3.42", "energy_from_the_grain_eV": -1.015, "dft_version": "0.2.0", "k_mesh": [5, 4, 2], "energy_eV": -510017.44617827097, "stress_GPa": [[0.6765, -0.0002, -0.1352], [-0.0002, 1.844, -0.0746], [-0.1352, -0.0746, -2.4447]], "total_site_moment_bohr_magnetons": 70.46, "start_made_by": "relaxation in the learned potential PET-OMat", "start_angstrom": {"symbols": ["Ni", "Ni", "Ni", "Ni", "Ni", "Ni", "Ni", "Ni", "Ni", "Ni", "Ni", "Ni", "Ni", "Ni", "Ni", "Ni", "Ni", "Ni", "Ni", "Ni", "Ni", "Ni", "Ni", "Ni", "Ni", "Ni", "Ni", "Ni", "Ni", "Ni", "Ni", "Ni", "Ni", "Ni", "Ni", "Ni", "Ni", "Ni", "Ni", "Ni", "Ni", "Ni", "Ni", "Ni", "Ni", "Ni", "Ni", "Ni", "Ni", "Ni", "Ni", "Ni", "Ni", "Ni", "Ni", "Na", "Ni", "Ni", "Ni", "Ni", "Ni", "Ni", "Ni", "Ni", "Ni", "Ni", "Ni", "Ni", "Ni", "Ni", "Ni", "Ni", "Ni", "Ni", "Ni", "Ni", "Ni", "Ni", "Ni", "Ni", "Ni", "Ni", "Ni", "Ni", "Ni", "Ni", "Ni", "Ni"], "cell": [[6.9568, 0.0, 0.0], [0.0, 7.777939, 0.0], [-0.028987, 1.490772, 17.769768]], "positions": [[1.637931, 2.002733, 14.027446], [3.465958, 3.482305, 14.536467], [1.725254, 5.065903, 15.418145], [1.726539, 2.773763, 16.261337], [3.464034, 4.307045, 16.928535], [6.941344, 2.006767, 17.782419], [1.747706, 2.058278, 0.865853], [3.490551, 3.6101, 1.378595], [3.485288, 1.231341, 2.486044], [1.741466, 2.017445, 4.115787], [1.741856, 7.465254, 3.565973], [6.947601, 8.20465, 12.91173], [1.639667, 2.019, 11.80785], [3.473842, 3.497561, 11.266029], [3.475794, 1.239137, 10.360165], [1.739256, 2.790967, 9.577895], [1.741957, 8.229866, 8.818375], [3.47724, 2.011321, 8.048773], [1.740148, 3.568322, 7.268899], [1.739054, 1.23356, 6.493776], [3.479114, 2.778396, 5.756637], [3.479723, 0.47666, 4.953801], [3.465213, 5.797408, 14.024008], [5.246084, 7.414026, 14.664795], [3.464832, 9.003091, 15.467843], [3.464512, 6.670142, 16.224417], [5.196297, 8.198649, 16.968111], [1.731233, 5.891018, 17.762087], [3.490675, 5.94144, 0.856025], [5.229173, 7.508363, 1.397937], [5.220694, 5.116875, 2.478965], [3.481037, 5.903797, 4.125794], [3.480038, 3.582686, 3.55239], [1.717278, 4.339763, 12.90912], [3.473798, 5.806976, 11.804772], [5.255365, 7.434083, 11.136683], [5.21233, 5.082447, 10.404986], [3.475835, 6.689308, 9.609051], [3.476362, 4.33436, 8.853181], [5.2085, 5.88744, 8.077625], [3.477875, 7.452121, 7.274563], [3.478606, 5.118062, 6.506964], [5.217139, 6.661458, 5.770253], [5.220166, 4.366186, 4.949011], [5.293663, 2.004042, 14.027644], [6.944839, 3.581053, 14.599311], [5.204813, 5.065557, 15.417613], [5.202319, 2.77361, 16.261767], [6.942077, 4.301709, 16.954765], [3.463012, 2.022229, 17.795899], [5.233146, 2.05834, 0.86677], [6.969576, 3.625117, 1.381767], [6.96488, 1.228773, 2.484777], [5.220544, 2.017465, 4.115112], [5.217983, 7.465697, 3.566178], [3.470234, 8.248458, 12.908098], [5.307435, 2.01895, 11.807708], [6.9523, 3.599411, 11.195514], [6.953406, 1.203513, 10.358376], [5.212469, 2.791285, 9.577813], [5.211263, 8.229755, 8.81833], [6.955568, 2.004691, 8.059894], [5.21571, 3.568384, 7.268928], [5.218084, 1.233543, 6.493512], [6.957562, 2.777954, 5.760363], [6.958386, 0.476451, 4.951258], [6.943697, 5.877051, 14.011054], [1.685413, 7.413991, 14.663877], [6.943088, 8.965629, 15.467468], [6.942628, 6.64445, 16.28137], [1.731196, 8.198577, 16.967767], [5.1946, 5.890534, 17.7622], [6.968613, 5.946178, 0.868987], [1.7527, 7.50814, 1.397516], [1.750912, 5.11769, 2.479268], [6.959243, 5.90433, 4.119371], [6.958429, 3.579718, 3.5529], [5.221952, 4.338847, 12.90931], [6.952624, 5.890654, 11.818636], [1.692999, 7.433686, 11.136604], [1.73787, 5.08197, 10.405087], [6.954268, 6.658661, 9.555957], [6.955154, 4.332329, 8.827791], [1.745429, 5.88742, 8.077487], [6.956251, 7.45508, 7.266158], [6.95684, 5.121449, 6.503357], [1.741012, 6.661465, 5.770248], [1.739677, 4.366438, 4.948948]]}, "relaxed_by_dft_angstrom": {"symbols": ["Ni", "Ni", "Ni", "Ni", "Ni", "Ni", "Ni", "Ni", "Ni", "Ni", "Ni", "Ni", "Ni", "Ni", "Ni", "Ni", "Ni", "Ni", "Ni", "Ni", "Ni", "Ni", "Ni", "Ni", "Ni", "Ni", "Ni", "Ni", "Ni", "Ni", "Ni", "Ni", "Ni", "Ni", "Ni", "Ni", "Ni", "Ni", "Ni", "Ni", "Ni", "Ni", "Ni", "Ni", "Ni", "Ni", "Ni", "Ni", "Ni", "Ni", "Ni", "Ni", "Ni", "Ni", "Ni", "Na", "Ni", "Ni", "Ni", "Ni", "Ni", "Ni", "Ni", "Ni", "Ni", "Ni", "Ni", "Ni", "Ni", "Ni", "Ni", "Ni", "Ni", "Ni", "Ni", "Ni", "Ni", "Ni", "Ni", "Ni", "Ni", "Ni", "Ni", "Ni", "Ni", "Ni", "Ni", "Ni"], "cell": [[6.9568, 0.0, 0.0], [0.0, 7.777939, 0.0], [-0.028987, 1.490772, 17.769768]], "positions": [[1.638559, 2.007666, 14.026634], [3.46585, 3.482137, 14.53561], [1.725855, 5.069472, 15.417692], [1.72665, 2.776305, 16.261278], [3.463221, 4.306095, 16.927711], [6.940607, 2.006539, 17.779112], [1.749237, 2.054557, 0.866238], [3.490636, 3.606415, 1.380113], [3.48589, 1.22816, 2.483576], [1.742236, 2.018838, 4.114658], [1.742244, 7.466839, 3.564663], [6.948258, 8.214616, 12.911132], [1.644522, 2.02213, 11.809497], [3.474069, 3.498039, 11.264379], [3.475394, 1.238067, 10.367294], [1.740002, 2.793998, 9.578974], [1.741477, 8.230212, 8.822012], [3.477355, 2.01061, 8.051132], [1.740739, 3.568299, 7.269311], [1.738838, 1.233359, 6.495107], [3.479392, 2.777781, 5.757305], [3.480256, 0.478057, 4.952177], [3.465293, 5.796469, 14.025318], [5.248311, 7.408157, 14.667395], [3.464262, 9.002654, 15.460591], [3.463748, 6.671996, 16.225471], [5.197135, 8.198368, 16.963656], [1.73009, 5.889831, 17.764105], [3.490031, 5.938761, 0.856053], [5.229314, 7.503209, 1.395808], [5.220331, 5.114679, 2.479243], [3.481338, 5.905397, 4.12405], [3.480955, 3.583632, 3.554283], [1.713632, 4.339984, 12.909122], [3.474473, 5.804675, 11.805278], [5.256867, 7.427831, 11.133986], [5.212464, 5.085065, 10.406228], [3.475963, 6.690417, 9.60953], [3.476601, 4.334388, 8.852301], [5.208991, 5.887894, 8.076636], [3.478067, 7.4534, 7.275659], [3.478684, 5.119075, 6.504714], [5.216833, 6.662662, 5.76896], [5.221205, 4.367711, 4.948699], [5.292877, 2.008256, 14.026483], [6.944177, 3.576863, 14.602069], [5.203249, 5.069257, 15.417664], [5.200543, 2.77617, 16.261252], [6.941545, 4.304848, 16.952864], [3.462126, 2.017903, 17.7928], [5.23075, 2.054554, 0.865972], [6.968863, 3.618159, 1.383612], [6.964214, 1.227671, 2.48177], [5.220643, 2.018834, 4.114775], [5.219433, 7.466782, 3.564678], [3.469925, 8.24913, 12.909236], [5.303677, 2.021497, 11.809359], [6.952502, 3.592896, 11.194932], [6.953617, 1.203309, 10.367273], [5.212167, 2.794065, 9.579026], [5.211935, 8.230103, 8.822111], [6.955679, 2.00529, 8.064344], [5.215521, 3.568299, 7.269307], [5.218695, 1.233301, 6.495186], [6.957725, 2.777762, 5.762087], [6.958652, 0.478322, 4.949929], [6.943528, 5.877236, 14.012533], [1.682469, 7.408318, 14.666714], [6.942943, 8.966005, 15.460616], [6.942075, 6.647973, 16.283449], [1.729047, 8.198262, 16.963607], [5.194386, 5.889955, 17.764095], [6.96837, 5.943072, 0.870694], [1.751751, 7.50315, 1.39579], [1.751318, 5.114648, 2.479134], [6.959818, 5.906233, 4.116663], [6.959298, 3.580154, 3.554867], [5.22605, 4.340009, 12.908917], [6.953068, 5.890814, 11.819436], [1.692122, 7.42765, 11.133223], [1.737824, 5.084833, 10.406234], [6.954423, 6.662514, 9.555644], [6.95503, 4.336666, 8.829133], [1.745508, 5.887892, 8.076618], [6.956544, 7.455834, 7.265452], [6.957172, 5.121088, 6.502055], [1.741762, 6.662682, 5.768911], [1.739333, 4.367639, 4.948664]]}}, {"cell": "Σ5(210) tilt boundary with one Na", "site": "in place of one Ni, 0.5 Å from site 2, 15 neighbours at 2.46–3.09 Å and the next at 3.45", "energy_from_the_grain_eV": -0.971, "dft_version": "0.2.0", "k_mesh": [5, 4, 2], "energy_eV": -510017.43360303406, "stress_GPa": [[0.6077, 0.0032, -0.1395], [0.0032, 1.4985, 0.5325], [-0.1395, 0.5325, -1.314]], "total_site_moment_bohr_magnetons": 70.58, "start_made_by": "relaxation in the learned potential PET-OMat", "start_angstrom": {"symbols": ["Ni", "Na", "Ni", "Ni", "Ni", "Ni", "Ni", "Ni", "Ni", "Ni", "Ni", "Ni", "Ni", "Ni", "Ni", "Ni", "Ni", "Ni", "Ni", "Ni", "Ni", "Ni", "Ni", "Ni", "Ni", "Ni", "Ni", "Ni", "Ni", "Ni", "Ni", "Ni", "Ni", "Ni", "Ni", "Ni", "Ni", "Ni", "Ni", "Ni", "Ni", "Ni", "Ni", "Ni", "Ni", "Ni", "Ni", "Ni", "Ni", "Ni", "Ni", "Ni", "Ni", "Ni", "Ni", "Ni", "Ni", "Ni", "Ni", "Ni", "Ni", "Ni", "Ni", "Ni", "Ni", "Ni", "Ni", "Ni", "Ni", "Ni", "Ni", "Ni", "Ni", "Ni", "Ni", "Ni", "Ni", "Ni", "Ni", "Ni", "Ni", "Ni", "Ni", "Ni", "Ni", "Ni", "Ni", "Ni"], "cell": [[6.9568, 0.0, 0.0], [0.0, 7.777939, 0.0], [-0.028987, 1.490772, 17.769768]], "positions": [[1.584652, 1.747674, 14.0401], [3.470428, 3.351, 14.113652], [1.725979, 4.981532, 15.415418], [1.712411, 2.651881, 16.231324], [3.463599, 4.179387, 16.916184], [6.94104, 1.894599, 17.801357], [1.754311, 1.94149, 0.828525], [3.490724, 3.48865, 1.393797], [3.485191, 1.195458, 2.480732], [1.743572, 2.059833, 4.119444], [1.740173, 7.516617, 3.570769], [6.948905, 8.15407, 12.890645], [1.735859, 2.12579, 11.877779], [3.474557, 3.663882, 11.210884], [3.475765, 1.312076, 10.447197], [1.739464, 2.873327, 9.609756], [1.740889, 8.312894, 8.865268], [3.477323, 2.077935, 8.095219], [1.739039, 3.635542, 7.288308], [1.739442, 1.297582, 6.519096], [3.479406, 2.833012, 5.777092], [3.480178, 0.52781, 4.964393], [3.463536, 5.879668, 14.009107], [5.2211, 7.298116, 14.592701], [3.464291, 8.81677, 15.413845], [3.463558, 6.515521, 16.261577], [5.181587, 8.071939, 16.961846], [1.725487, 5.770572, 17.773486], [3.490068, 5.825716, 0.863146], [5.217061, 7.396574, 1.399351], [5.22758, 5.080553, 2.486705], [3.481356, 5.949565, 4.112691], [3.480801, 3.625823, 3.566941], [1.61016, 4.521702, 12.803608], [3.473889, 5.958942, 11.829318], [5.192361, 7.549714, 11.245891], [5.213568, 5.197261, 10.389139], [3.475818, 6.776002, 9.601367], [3.476685, 4.423937, 8.84097], [5.216055, 5.974179, 8.078112], [3.477907, 7.528489, 7.288333], [3.478745, 5.187336, 6.50876], [5.218992, 6.723887, 5.772686], [5.220276, 4.41568, 4.962243], [5.347047, 1.741503, 14.040822], [6.941473, 3.459318, 14.518757], [5.202897, 4.982977, 15.415371], [5.21503, 2.651195, 16.230826], [6.941278, 4.186867, 16.922726], [3.462577, 1.89589, 17.740425], [5.225704, 1.94139, 0.827889], [6.969094, 3.494648, 1.388995], [6.963656, 1.200102, 2.485272], [5.218904, 2.059778, 4.119759], [5.221012, 7.516765, 3.570815], [3.468947, 8.269653, 12.93794], [5.213352, 2.126707, 11.879378], [6.952562, 3.644722, 11.18767], [6.953282, 1.291892, 10.444156], [5.212364, 2.873245, 9.609978], [5.212448, 8.312372, 8.865274], [6.955476, 2.077183, 8.09959], [5.217108, 3.635804, 7.28846], [5.217948, 1.297233, 6.519304], [6.957407, 2.832559, 5.779383], [6.958675, 0.529962, 4.963213], [6.944975, 5.795354, 14.027164], [1.708985, 7.301507, 14.593289], [6.943652, 8.830253, 15.527607], [6.942363, 6.542297, 16.274584], [1.745244, 8.071716, 16.962547], [5.1996, 5.770729, 17.773506], [6.968214, 5.835548, 0.858606], [1.764293, 7.396242, 1.399507], [1.743056, 5.080369, 2.486861], [6.959594, 5.948112, 4.114287], [6.959057, 3.621255, 3.567139], [5.330088, 4.523936, 12.799975], [6.952751, 6.012328, 11.796843], [1.755319, 7.549657, 11.244686], [1.737097, 5.196478, 10.390043], [6.954502, 6.779797, 9.588678], [6.955159, 4.421917, 8.842288], [1.738423, 5.973936, 8.07831], [6.956633, 7.530677, 7.285925], [6.957236, 5.18715, 6.51047], [1.739568, 6.723794, 5.772682], [1.740386, 4.41557, 4.962154]]}, "relaxed_by_dft_angstrom": {"symbols": ["Ni", "Na", "Ni", "Ni", "Ni", "Ni", "Ni", "Ni", "Ni", "Ni", "Ni", "Ni", "Ni", "Ni", "Ni", "Ni", "Ni", "Ni", "Ni", "Ni", "Ni", "Ni", "Ni", "Ni", "Ni", "Ni", "Ni", "Ni", "Ni", "Ni", "Ni", "Ni", "Ni", "Ni", "Ni", "Ni", "Ni", "Ni", "Ni", "Ni", "Ni", "Ni", "Ni", "Ni", "Ni", "Ni", "Ni", "Ni", "Ni", "Ni", "Ni", "Ni", "Ni", "Ni", "Ni", "Ni", "Ni", "Ni", "Ni", "Ni", "Ni", "Ni", "Ni", "Ni", "Ni", "Ni", "Ni", "Ni", "Ni", "Ni", "Ni", "Ni", "Ni", "Ni", "Ni", "Ni", "Ni", "Ni", "Ni", "Ni", "Ni", "Ni", "Ni", "Ni", "Ni", "Ni", "Ni", "Ni"], "cell": [[6.9568, 0.0, 0.0], [0.0, 7.777939, 0.0], [-0.028987, 1.490772, 17.769768]], "positions": [[1.581864, 1.764543, 14.039668], [3.467693, 3.35251, 14.103359], [1.72855, 4.991437, 15.411767], [1.709718, 2.655163, 16.23893], [3.463307, 4.182317, 16.914682], [6.940635, 1.899227, 17.799029], [1.753752, 1.950681, 0.830586], [3.490763, 3.498256, 1.391778], [3.485584, 1.19781, 2.47833], [1.742249, 2.054057, 4.120192], [1.741049, 7.511477, 3.569628], [6.947329, 8.146993, 12.892973], [1.737569, 2.113634, 11.875593], [3.474292, 3.646686, 11.211766], [3.474703, 1.30439, 10.446315], [1.738457, 2.870656, 9.609819], [1.740621, 8.309682, 8.868082], [3.477066, 2.075508, 8.097097], [1.73889, 3.633826, 7.290394], [1.739676, 1.295781, 6.520862], [3.479253, 2.832548, 5.778668], [3.480313, 0.525723, 4.963435], [3.465197, 5.903465, 14.011281], [5.223672, 7.314472, 14.582583], [3.4646, 8.821441, 15.415985], [3.463661, 6.520967, 16.262365], [5.183703, 8.074161, 16.959452], [1.723409, 5.776541, 17.772417], [3.490047, 5.835972, 0.860895], [5.216404, 7.400966, 1.396954], [5.225905, 5.078235, 2.48452], [3.481378, 5.942746, 4.111961], [3.48115, 3.616061, 3.566871], [1.605688, 4.521364, 12.796855], [3.474593, 5.945973, 11.830571], [5.191039, 7.538193, 11.246582], [5.213215, 5.187051, 10.398079], [3.475632, 6.76948, 9.60293], [3.476386, 4.422533, 8.845148], [5.216745, 5.969878, 8.081246], [3.478026, 7.525525, 7.289115], [3.47871, 5.185564, 6.509887], [5.218815, 6.723465, 5.773441], [5.219865, 4.413853, 4.961167], [5.350175, 1.763343, 14.040165], [6.944147, 3.468461, 14.521915], [5.200935, 4.991926, 15.411745], [5.217669, 2.655149, 16.238862], [6.941532, 4.195973, 16.920889], [3.462326, 1.902962, 17.740082], [5.22644, 1.95068, 0.830521], [6.969209, 3.498025, 1.386948], [6.963702, 1.196326, 2.481707], [5.220491, 2.054106, 4.120252], [5.221178, 7.511465, 3.569712], [3.469934, 8.270743, 12.93444], [5.211203, 2.113235, 11.875282], [6.952729, 3.629967, 11.194973], [6.953455, 1.286484, 10.448351], [5.213202, 2.870457, 9.609672], [5.212295, 8.309742, 8.867945], [6.955546, 2.073569, 8.098957], [5.217097, 3.63383, 7.290412], [5.217708, 1.295802, 6.520833], [6.957678, 2.831925, 5.779473], [6.958753, 0.527348, 4.962772], [6.944215, 5.804322, 14.029515], [1.707556, 7.314805, 14.582677], [6.943272, 8.838486, 15.521142], [6.942088, 6.551094, 16.27149], [1.742802, 8.074006, 16.959552], [5.2013, 5.776629, 17.772439], [6.968301, 5.842678, 0.862352], [1.764938, 7.400875, 1.396967], [1.745014, 5.078257, 2.484545], [6.959789, 5.943153, 4.113641], [6.959601, 3.618185, 3.566423], [5.335404, 4.518213, 12.79435], [6.951559, 6.004448, 11.794575], [1.756261, 7.538138, 11.247716], [1.736568, 5.187271, 10.398942], [6.954378, 6.778854, 9.591125], [6.954964, 4.419309, 8.84929], [1.737522, 5.969812, 8.081343], [6.956454, 7.527513, 7.286751], [6.957076, 5.184685, 6.513229], [1.739771, 6.723456, 5.773484], [1.740814, 4.413857, 4.961202]]}}, {"cell": "Σ5(210) tilt boundary with one Na", "site": "in place of one Ni, 0.5 Å from site 2, 15 neighbours at 2.47–3.13 Å and the next at 3.42", "energy_from_the_grain_eV": -0.909, "dft_version": "0.2.0", "k_mesh": [5, 4, 2], "energy_eV": -510017.3710401736, "stress_GPa": [[0.6256, -0.0032, -0.1374], [-0.0032, 1.4447, -0.6377], [-0.1374, -0.6377, -1.3653]], "total_site_moment_bohr_magnetons": 70.56, "start_made_by": "relaxation in the learned potential PET-OMat", "start_angstrom": {"symbols": ["Ni", "Ni", "Ni", "Ni", "Ni", "Ni", "Ni", "Ni", "Ni", "Ni", "Ni", "Ni", "Ni", "Ni", "Ni", "Ni", "Ni", "Ni", "Ni", "Ni", "Ni", "Ni", "Ni", "Ni", "Ni", "Ni", "Ni", "Ni", "Ni", "Ni", "Ni", "Na", "Ni", "Ni", "Ni", "Ni", "Ni", "Ni", "Ni", "Ni", "Ni", "Ni", "Ni", "Ni", "Ni", "Ni", "Ni", "Ni", "Ni", "Ni", "Ni", "Ni", "Ni", "Ni", "Ni", "Ni", "Ni", "Ni", "Ni", "Ni", "Ni", "Ni", "Ni", "Ni", "Ni", "Ni", "Ni", "Ni", "Ni", "Ni", "Ni", "Ni", "Ni", "Ni", "Ni", "Ni", "Ni", "Ni", "Ni", "Ni", "Ni", "Ni", "Ni", "Ni", "Ni", "Ni", "Ni", "Ni"], "cell": [[6.9568, 0.0, 0.0], [0.0, 7.777939, 0.0], [-0.028987, 1.490772, 17.769768]], "positions": [[1.726081, 1.879617, 14.018403], [3.465729, 3.442403, 14.522287], [1.727492, 4.970378, 15.386493], [1.729623, 2.666204, 16.230363], [3.463221, 4.193498, 16.91251], [6.940956, 1.899959, 17.769927], [1.776354, 1.927638, 0.825044], [3.49062, 3.518308, 1.377992], [3.484694, 1.166545, 2.50185], [1.724547, 2.104111, 4.180355], [1.585779, 7.660748, 3.583815], [6.947994, 8.234785, 12.915315], [1.733476, 2.054793, 11.844856], [3.473986, 3.616054, 11.253424], [3.475361, 1.26917, 10.442878], [1.734196, 2.863751, 9.623908], [1.741443, 8.299073, 8.884144], [3.477396, 2.082119, 8.12422], [1.743581, 3.657307, 7.31277], [1.756881, 1.321667, 6.560717], [3.479327, 2.887977, 5.809716], [3.480317, 0.591249, 4.972315], [3.465039, 5.770018, 14.002115], [5.206527, 7.333913, 14.522801], [3.46464, 8.868233, 15.405125], [3.463708, 6.556364, 16.203069], [5.200457, 8.091788, 16.918574], [1.723604, 5.768427, 17.714118], [3.490799, 5.811481, 0.786101], [5.224946, 7.348754, 1.417815], [5.359628, 4.945323, 2.364096], [3.485451, 6.064379, 3.690438], [3.478827, 3.525821, 3.556321], [1.731157, 4.344061, 12.904118], [3.474758, 5.943317, 11.832157], [5.213468, 7.504465, 11.260322], [5.216753, 5.162053, 10.430427], [3.4759, 6.75244, 9.614358], [3.476696, 4.413602, 8.883133], [5.212464, 5.972309, 8.097384], [3.477939, 7.529431, 7.285955], [3.478569, 5.214671, 6.518839], [5.22802, 6.754711, 5.779449], [5.214646, 4.427484, 4.971944], [5.204544, 1.879896, 14.018202], [6.944438, 3.439817, 14.515964], [5.201747, 4.970229, 15.385863], [5.198, 2.666009, 16.230657], [6.941643, 4.187542, 16.893035], [3.462341, 1.876139, 17.76717], [5.203208, 1.927321, 0.825029], [6.968133, 3.456503, 1.339563], [6.964624, 1.303266, 2.451559], [5.236581, 2.106226, 4.17982], [5.377515, 7.665306, 3.584072], [3.46936, 8.233012, 12.913807], [5.215534, 2.054632, 11.844935], [6.952391, 3.617399, 11.253928], [6.953684, 1.269163, 10.439239], [5.217788, 2.863918, 9.623868], [5.211789, 8.29871, 8.884127], [6.95552, 2.08189, 8.116161], [5.212598, 3.657684, 7.312843], [5.200608, 1.321381, 6.560594], [6.957607, 2.868772, 5.818952], [6.95888, 0.581113, 5.084865], [6.943629, 5.76454, 14.006271], [1.724761, 7.333979, 14.522919], [6.942888, 8.872631, 15.412227], [6.942207, 6.558253, 16.202646], [1.726141, 8.091493, 16.918513], [5.201291, 5.768035, 17.71296], [6.968729, 5.835066, 0.758883], [1.756322, 7.348157, 1.417592], [1.613389, 4.943655, 2.368091], [6.9579, 5.948681, 4.125046], [6.959652, 3.619586, 3.574247], [5.207447, 4.343447, 12.904032], [6.953086, 5.943358, 11.838311], [1.734693, 7.504316, 11.260045], [1.73411, 5.161656, 10.430762], [6.954492, 6.749855, 9.62366], [6.955202, 4.416256, 8.869081], [1.741842, 5.972043, 8.09744], [6.956451, 7.536806, 7.337533], [6.956904, 5.209757, 6.523907], [1.730143, 6.754189, 5.779473], [1.745357, 4.428273, 4.971996]]}, "relaxed_by_dft_angstrom": {"symbols": ["Ni", "Ni", "Ni", "Ni", "Ni", "Ni", "Ni", "Ni", "Ni", "Ni", "Ni", "Ni", "Ni", "Ni", "Ni", "Ni", "Ni", "Ni", "Ni", "Ni", "Ni", "Ni", "Ni", "Ni", "Ni", "Ni", "Ni", "Ni", "Ni", "Ni", "Ni", "Na", "Ni", "Ni", "Ni", "Ni", "Ni", "Ni", "Ni", "Ni", "Ni", "Ni", "Ni", "Ni", "Ni", "Ni", "Ni", "Ni", "Ni", "Ni", "Ni", "Ni", "Ni", "Ni", "Ni", "Ni", "Ni", "Ni", "Ni", "Ni", "Ni", "Ni", "Ni", "Ni", "Ni", "Ni", "Ni", "Ni", "Ni", "Ni", "Ni", "Ni", "Ni", "Ni", "Ni", "Ni", "Ni", "Ni", "Ni", "Ni", "Ni", "Ni", "Ni", "Ni", "Ni", "Ni", "Ni", "Ni"], "cell": [[6.9568, 0.0, 0.0], [0.0, 7.777939, 0.0], [-0.028987, 1.490772, 17.769768]], "positions": [[1.726437, 1.892069, 14.017699], [3.465555, 3.454889, 14.521901], [1.726371, 4.978666, 15.388462], [1.728792, 2.669331, 16.233357], [3.462741, 4.198311, 16.913659], [6.940575, 1.903567, 17.771896], [1.777649, 1.93674, 0.827729], [3.490578, 3.527459, 1.379433], [3.486005, 1.165245, 2.498047], [1.723559, 2.095657, 4.168129], [1.587374, 7.648623, 3.583885], [6.947721, 8.233307, 12.915017], [1.732645, 2.047244, 11.842469], [3.474069, 3.607111, 11.25583], [3.475207, 1.263277, 10.443152], [1.735152, 2.861798, 9.623192], [1.740739, 8.297161, 8.882853], [3.477341, 2.07935, 8.121752], [1.742179, 3.653503, 7.311605], [1.755725, 1.319665, 6.557872], [3.47933, 2.886438, 5.80801], [3.480336, 0.589614, 4.972706], [3.465231, 5.781178, 14.003067], [5.204914, 7.345692, 14.526452], [3.464393, 8.875509, 15.405079], [3.46328, 6.558831, 16.209115], [5.200451, 8.094454, 16.918471], [1.723223, 5.775382, 17.722], [3.490338, 5.827153, 0.787173], [5.225391, 7.357509, 1.415877], [5.363209, 4.944351, 2.356548], [3.483673, 6.065042, 3.678688], [3.480411, 3.510003, 3.557296], [1.729883, 4.34292, 12.905653], [3.474739, 5.936025, 11.831851], [5.213296, 7.495077, 11.261279], [5.216905, 5.15586, 10.432222], [3.476096, 6.749073, 9.613916], [3.476644, 4.409829, 8.885098], [5.21355, 5.968461, 8.099264], [3.47828, 7.526844, 7.283153], [3.478883, 5.211553, 6.523476], [5.231615, 6.753023, 5.78515], [5.212655, 4.42263, 4.968728], [5.204056, 1.892056, 14.017699], [6.944, 3.451967, 14.5166], [5.202481, 4.978589, 15.388378], [5.197988, 2.669307, 16.233279], [6.941471, 4.188154, 16.89564], [3.461854, 1.881697, 17.766729], [5.201593, 1.936704, 0.826771], [6.967765, 3.458774, 1.3377], [6.963447, 1.304496, 2.452476], [5.238813, 2.096224, 4.167629], [5.376309, 7.65017, 3.584313], [3.469437, 8.234046, 12.912397], [5.216803, 2.047338, 11.842487], [6.952512, 3.608072, 11.255441], [6.953586, 1.263642, 10.439731], [5.217024, 2.86183, 9.623159], [5.21252, 8.297218, 8.882787], [6.955705, 2.078952, 8.116712], [5.214151, 3.653405, 7.311631], [5.201989, 1.319655, 6.557535], [6.957824, 2.861109, 5.813205], [6.959077, 0.577966, 5.076713], [6.94361, 5.780049, 14.008961], [1.726154, 7.345706, 14.526388], [6.942853, 8.878104, 15.409234], [6.941964, 6.561931, 16.211979], [1.725445, 8.094331, 16.918688], [5.200795, 5.77549, 17.721109], [6.968662, 5.84461, 0.767575], [1.75556, 7.357065, 1.416202], [1.609914, 4.941306, 2.359311], [6.959508, 5.944721, 4.127947], [6.960131, 3.617831, 3.575673], [5.208987, 4.343076, 12.905571], [6.953118, 5.934975, 11.837806], [1.734814, 7.495047, 11.261346], [1.733548, 5.155858, 10.432255], [6.954428, 6.748981, 9.623779], [6.955116, 4.414646, 8.86879], [1.741081, 5.968455, 8.099268], [6.956446, 7.533888, 7.335352], [6.957097, 5.201116, 6.523311], [1.727187, 6.752999, 5.78528], [1.748257, 4.423378, 4.968797]]}}, {"cell": "clean Σ9(221) tilt boundary", "dft_version": "0.2.0", "k_mesh": [5, 5, 2], "energy_eV": -561138.5082560682, "stress_GPa": [[1.4584, -0.0, 0.0], [-0.0, -0.1694, -0.0], [0.0, -0.0, -0.5328]], "total_site_moment_bohr_magnetons": 76.3, "start_made_by": "relaxation in the learned potential PET-OMat", "start_angstrom": {"symbols": ["Ni", "Ni", "Ni", "Ni", "Ni", "Ni", "Ni", "Ni", "Ni", "Ni", "Ni", "Ni", "Ni", "Ni", "Ni", "Ni", "Ni", "Ni", "Ni", "Ni", "Ni", "Ni", "Ni", "Ni", "Ni", "Ni", "Ni", "Ni", "Ni", "Ni", "Ni", "Ni", "Ni", "Ni", "Ni", "Ni", "Ni", "Ni", "Ni", "Ni", "Ni", "Ni", "Ni", "Ni", "Ni", "Ni", "Ni", "Ni", "Ni", "Ni", "Ni", "Ni", "Ni", "Ni", "Ni", "Ni", "Ni", "Ni", "Ni", "Ni", "Ni", "Ni", "Ni", "Ni", "Ni", "Ni", "Ni", "Ni", "Ni", "Ni", "Ni", "Ni", "Ni", "Ni", "Ni", "Ni", "Ni", "Ni", "Ni", "Ni", "Ni", "Ni", "Ni", "Ni", "Ni", "Ni", "Ni", "Ni", "Ni", "Ni", "Ni", "Ni", "Ni", "Ni", "Ni", "Ni"], "cell": [[7.378801, -0.0, -0.0], [0.0, 7.378801, -0.0], [0.0, 0.0, 19.057389]], "positions": [[3.07473, 4.954453, 14.376013], [4.304531, 1.265053, 15.427289], [3.07473, 3.251976, 15.909833], [4.304531, 5.379614, 16.408877], [3.07473, 7.372618, 17.054974], [4.304531, 2.057032, 17.678856], [3.07473, 4.133414, 18.191449], [4.304531, 6.157367, 18.790021], [0.61513, 0.814702, 0.331964], [1.84493, 2.904012, 0.885254], [0.61513, 4.940148, 1.484586], [1.84493, 6.964101, 2.083158], [0.61513, 1.661682, 2.595752], [1.84493, 3.724896, 3.219634], [0.61513, 5.717901, 3.86573], [1.84493, 0.466738, 4.364774], [1.84493, 6.941376, 13.893469], [3.07473, 1.690213, 13.394425], [1.84493, 3.683218, 12.748328], [3.07473, 5.746432, 12.124446], [1.84493, 0.444014, 11.611853], [3.07473, 2.467966, 11.013281], [1.84493, 4.504102, 10.413949], [3.07473, 6.593412, 9.860659], [1.84493, 1.250748, 9.261327], [3.07473, 3.2747, 8.662755], [1.84493, 5.351082, 8.150161], [3.07473, 0.035496, 7.526279], [1.84493, 2.0285, 6.880183], [3.07473, 4.156139, 6.381139], [1.84493, 6.143061, 5.898594], [3.07473, 2.453661, 4.847318], [5.534331, 4.954453, 14.376013], [6.764131, 1.265053, 15.427289], [5.534331, 3.251976, 15.909833], [6.764131, 5.379614, 16.408877], [5.534331, 7.372618, 17.054974], [6.764131, 2.057032, 17.678856], [5.534331, 4.133414, 18.191449], [6.764131, 6.157367, 18.790021], [3.07473, 0.814702, 0.331964], [4.304531, 2.904012, 0.885254], [3.07473, 4.940148, 1.484586], [4.304531, 6.964101, 2.083158], [3.07473, 1.661682, 2.595752], [4.304531, 3.724896, 3.219634], [3.07473, 5.717901, 3.86573], [4.304531, 0.466738, 4.364774], [4.304531, 6.941376, 13.893469], [5.534331, 1.690213, 13.394425], [4.304531, 3.683218, 12.748328], [5.534331, 5.746432, 12.124446], [4.304531, 0.444014, 11.611853], [5.534331, 2.467966, 11.013281], [4.304531, 4.504102, 10.413949], [5.534331, 6.593412, 9.860659], [4.304531, 1.250748, 9.261327], [5.534331, 3.2747, 8.662755], [4.304531, 5.351082, 8.150161], [5.534331, 0.035496, 7.526279], [4.304531, 2.0285, 6.880183], [5.534331, 4.156139, 6.381139], [4.304531, 6.143061, 5.898594], [5.534331, 2.453661, 4.847318], [0.61513, 4.954453, 14.376013], [1.84493, 1.265053, 15.427289], [0.61513, 3.251976, 15.909833], [1.84493, 5.379614, 16.408877], [0.61513, 7.372618, 17.054974], [1.84493, 2.057032, 17.678856], [0.61513, 4.133414, 18.191449], [1.84493, 6.157367, 18.790021], [5.534331, 0.814702, 0.331964], [6.764131, 2.904012, 0.885254], [5.534331, 4.940148, 1.484586], [6.764131, 6.964101, 2.083158], [5.534331, 1.661682, 2.595752], [6.764131, 3.724896, 3.219634], [5.534331, 5.717901, 3.86573], [6.764131, 0.466738, 4.364774], [6.764131, 6.941376, 13.893469], [0.61513, 1.690213, 13.394425], [6.764131, 3.683218, 12.748328], [0.61513, 5.746432, 12.124446], [6.764131, 0.444014, 11.611853], [0.61513, 2.467966, 11.013281], [6.764131, 4.504102, 10.413949], [0.61513, 6.593412, 9.860659], [6.764131, 1.250748, 9.261327], [0.61513, 3.2747, 8.662755], [6.764131, 5.351082, 8.150161], [0.61513, 0.035496, 7.526279], [6.764131, 2.0285, 6.880183], [0.61513, 4.156139, 6.381139], [6.764131, 6.143061, 5.898594], [0.61513, 2.453661, 4.847318]]}, "relaxed_by_dft_angstrom": {"symbols": ["Ni", "Ni", "Ni", "Ni", "Ni", "Ni", "Ni", "Ni", "Ni", "Ni", "Ni", "Ni", "Ni", "Ni", "Ni", "Ni", "Ni", "Ni", "Ni", "Ni", "Ni", "Ni", "Ni", "Ni", "Ni", "Ni", "Ni", "Ni", "Ni", "Ni", "Ni", "Ni", "Ni", "Ni", "Ni", "Ni", "Ni", "Ni", "Ni", "Ni", "Ni", "Ni", "Ni", "Ni", "Ni", "Ni", "Ni", "Ni", "Ni", "Ni", "Ni", "Ni", "Ni", "Ni", "Ni", "Ni", "Ni", "Ni", "Ni", "Ni", "Ni", "Ni", "Ni", "Ni", "Ni", "Ni", "Ni", "Ni", "Ni", "Ni", "Ni", "Ni", "Ni", "Ni", "Ni", "Ni", "Ni", "Ni", "Ni", "Ni", "Ni", "Ni", "Ni", "Ni", "Ni", "Ni", "Ni", "Ni", "Ni", "Ni", "Ni", "Ni", "Ni", "Ni", "Ni", "Ni"], "cell": [[7.378801, 0.0, 0.0], [0.0, 7.378801, 0.0], [0.0, 0.0, 19.057389]], "positions": [[3.07473, 4.957067, 14.374823], [4.304531, 1.267666, 15.428479], [3.07473, 3.258985, 15.918489], [4.304531, 5.375549, 16.419784], [3.07473, 7.376169, 17.06123], [4.304531, 2.056796, 17.678115], [3.07473, 4.130511, 18.196071], [4.304531, 6.160526, 18.795124], [0.61513, 0.817953, 0.330651], [1.84493, 2.90076, 0.886568], [0.61513, 4.936989, 1.479484], [1.84493, 6.967003, 2.078536], [0.61513, 1.661918, 2.596492], [1.84493, 3.721346, 3.213377], [0.61513, 5.721965, 3.854824], [1.84493, 0.459728, 4.356119], [1.84493, 6.948386, 13.884813], [3.07473, 1.686149, 13.383518], [1.84493, 3.686769, 12.742072], [3.07473, 5.746197, 12.125187], [1.84493, 0.441111, 11.607231], [3.07473, 2.471125, 11.008178], [1.84493, 4.507354, 10.415262], [3.07473, 6.590161, 9.859345], [1.84493, 1.247589, 9.266429], [3.07473, 3.277603, 8.667377], [1.84493, 5.351318, 8.149421], [3.07473, 0.031945, 7.532536], [1.84493, 2.032565, 6.891089], [3.07473, 4.149129, 6.389794], [1.84493, 6.140448, 5.899784], [3.07473, 2.451047, 4.846129], [5.534331, 4.957067, 14.374823], [6.764131, 1.267666, 15.428479], [5.534331, 3.258985, 15.918489], [6.764131, 5.375549, 16.419784], [5.534331, 7.376169, 17.06123], [6.764131, 2.056796, 17.678115], [5.534331, 4.130511, 18.196071], [6.764131, 6.160526, 18.795124], [3.07473, 0.817953, 0.330651], [4.304531, 2.90076, 0.886568], [3.07473, 4.936989, 1.479484], [4.304531, 6.967003, 2.078536], [3.07473, 1.661918, 2.596492], [4.304531, 3.721346, 3.213377], [3.07473, 5.721965, 3.854824], [4.304531, 0.459728, 4.356119], [4.304531, 6.948386, 13.884813], [5.534331, 1.686149, 13.383518], [4.304531, 3.686769, 12.742072], [5.534331, 5.746197, 12.125187], [4.304531, 0.441111, 11.607231], [5.534331, 2.471125, 11.008178], [4.304531, 4.507354, 10.415262], [5.534331, 6.590161, 9.859345], [4.304531, 1.247589, 9.266429], [5.534331, 3.277603, 8.667377], [4.304531, 5.351318, 8.149421], [5.534331, 0.031945, 7.532536], [4.304531, 2.032565, 6.891089], [5.534331, 4.149129, 6.389794], [4.304531, 6.140448, 5.899784], [5.534331, 2.451047, 4.846129], [0.61513, 4.957067, 14.374823], [1.84493, 1.267666, 15.428479], [0.61513, 3.258985, 15.918489], [1.84493, 5.375549, 16.419784], [0.61513, 7.376169, 17.06123], [1.84493, 2.056796, 17.678115], [0.61513, 4.130511, 18.196071], [1.84493, 6.160526, 18.795124], [5.534331, 0.817953, 0.330651], [6.764131, 2.90076, 0.886568], [5.534331, 4.936989, 1.479484], [6.764131, 6.967003, 2.078536], [5.534331, 1.661918, 2.596492], [6.764131, 3.721346, 3.213377], [5.534331, 5.721965, 3.854824], [6.764131, 0.459728, 4.356119], [6.764131, 6.948386, 13.884813], [0.61513, 1.686149, 13.383518], [6.764131, 3.686769, 12.742072], [0.61513, 5.746197, 12.125187], [6.764131, 0.441111, 11.607231], [0.61513, 2.471125, 11.008178], [6.764131, 4.507354, 10.415262], [0.61513, 6.590161, 9.859345], [6.764131, 1.247589, 9.266429], [0.61513, 3.277603, 8.667377], [6.764131, 5.351318, 8.149421], [0.61513, 0.031945, 7.532536], [6.764131, 2.032565, 6.891089], [0.61513, 4.149129, 6.389794], [6.764131, 6.140448, 5.899784], [0.61513, 2.451047, 4.846129]]}}, {"cell": "Σ9(221) tilt boundary with one Na", "site": "in place of one Ni, 0.4 Å from site 2, with like sites only 2.46 Å apart, 15 neighbours at 2.33–3.24 Å and the next at 3.52", "energy_from_the_grain_eV": -0.759, "dft_version": "0.2.0", "k_mesh": [5, 5, 2], "energy_eV": -556780.2495738788, "stress_GPa": [[0.4824, -0.0, -0.0], [-0.0, -1.5041, 0.2504], [-0.0, 0.2504, -1.7681]], "total_site_moment_bohr_magnetons": 74.91, "start_made_by": "relaxation in the learned potential PET-OMat", "start_angstrom": {"symbols": ["Ni", "Ni", "Ni", "Ni", "Ni", "Ni", "Ni", "Ni", "Ni", "Ni", "Ni", "Ni", "Ni", "Ni", "Ni", "Ni", "Ni", "Ni", "Ni", "Ni", "Ni", "Ni", "Ni", "Ni", "Ni", "Ni", "Ni", "Ni", "Ni", "Ni", "Ni", "Ni", "Ni", "Ni", "Ni", "Ni", "Ni", "Ni", "Ni", "Ni", "Ni", "Ni", "Ni", "Ni", "Ni", "Ni", "Ni", "Ni", "Ni", "Ni", "Ni", "Ni", "Ni", "Ni", "Ni", "Ni", "Ni", "Ni", "Ni", "Ni", "Ni", "Ni", "Ni", "Ni", "Ni", "Ni", "Na", "Ni", "Ni", "Ni", "Ni", "Ni", "Ni", "Ni", "Ni", "Ni", "Ni", "Ni", "Ni", "Ni", "Ni", "Ni", "Ni", "Ni", "Ni", "Ni", "Ni", "Ni", "Ni", "Ni", "Ni", "Ni", "Ni", "Ni", "Ni", "Ni"], "cell": [[7.378801, 0.0, 0.0], [0.0, 7.378801, 0.0], [0.0, 0.0, 19.057389]], "positions": [[3.057484, 4.99314, 14.404968], [4.305475, 1.188097, 15.478121], [3.127661, 3.2072, 15.91885], [4.305475, 5.348634, 16.449517], [3.092505, 7.348756, 17.155091], [4.305475, 2.03219, 17.714121], [3.064759, 4.099794, 18.195475], [4.305475, 6.112619, 18.847439], [0.616074, 0.803503, 0.356577], [1.843705, 2.887858, 0.8954], [0.616074, 4.913784, 1.517411], [1.844611, 6.947959, 2.107555], [0.616074, 1.652718, 2.607675], [1.846347, 3.701949, 3.237531], [0.616074, 5.701177, 3.880446], [1.845344, 0.454409, 4.36131], [1.89244, 7.011791, 13.733084], [3.069009, 1.762304, 13.446082], [1.825613, 3.741376, 12.768692], [3.084638, 5.755968, 12.09891], [1.857754, 0.485136, 11.544171], [3.073533, 2.517923, 11.030821], [1.84712, 4.534909, 10.400355], [3.081339, 6.617194, 9.846385], [1.847809, 1.287591, 9.256023], [3.07615, 3.306154, 8.666155], [1.847749, 5.373341, 8.138812], [3.077737, 0.061188, 7.53518], [1.846338, 2.062175, 6.901129], [3.076539, 4.165007, 6.376489], [1.847655, 6.159442, 5.910258], [3.077431, 2.434854, 4.865448], [5.553465, 4.99314, 14.404968], [6.720612, 1.060335, 15.461009], [5.483289, 3.2072, 15.91885], [6.749778, 5.398574, 16.460785], [5.518445, 7.348756, 17.155091], [6.761699, 2.031225, 17.689332], [5.54619, 4.099794, 18.195475], [6.766719, 6.12355, 18.844328], [3.077076, 0.795455, 0.374859], [4.305475, 2.889027, 0.905745], [3.073632, 4.91002, 1.511953], [4.305475, 6.946325, 2.106454], [3.075158, 1.65348, 2.61509], [4.305475, 3.70447, 3.238393], [3.076043, 5.702986, 3.8804], [4.305475, 0.451956, 4.362381], [4.305475, 6.96885, 13.854315], [5.541941, 1.762304, 13.446082], [4.305475, 3.733743, 12.761631], [5.526311, 5.755968, 12.09891], [4.305475, 0.485986, 11.623493], [5.537416, 2.517923, 11.030821], [4.305475, 4.527983, 10.403752], [5.529611, 6.617194, 9.846385], [4.305475, 1.284787, 9.285596], [5.5348, 3.306154, 8.666155], [4.305475, 5.370658, 8.143316], [5.533213, 0.061188, 7.53518], [4.305475, 2.059516, 6.910186], [5.53441, 4.165007, 6.376489], [4.305475, 6.158748, 5.913377], [5.533519, 2.434854, 4.865448], [0.616074, 5.230363, 14.372647], [1.890337, 1.060335, 15.461009], [0.616074, 3.196341, 15.524492], [1.861172, 5.398574, 16.460785], [0.616074, 7.361289, 17.13708], [1.849251, 2.031225, 17.689332], [0.616074, 4.105959, 18.192928], [1.84423, 6.12355, 18.844328], [5.533874, 0.795455, 0.374859], [6.767244, 2.887858, 0.8954], [5.537317, 4.91002, 1.511953], [6.766339, 6.947959, 2.107555], [5.535791, 1.65348, 2.61509], [6.764602, 3.701949, 3.237531], [5.534906, 5.702986, 3.8804], [6.765606, 0.454409, 4.36131], [6.71851, 7.011791, 13.733084], [0.616074, 1.648946, 13.32181], [6.785336, 3.741376, 12.768692], [0.616074, 5.782986, 12.0645], [6.753196, 0.485136, 11.544171], [0.616074, 2.51885, 11.004527], [6.763829, 4.534909, 10.400355], [0.616074, 6.622165, 9.822066], [6.76314, 1.287591, 9.256023], [0.616074, 3.310416, 8.659765], [6.7632, 5.373341, 8.138812], [0.616074, 0.063494, 7.521302], [6.764611, 2.062175, 6.901129], [0.616074, 4.167021, 6.371364], [6.763295, 6.159442, 5.910258], [0.616074, 2.43484, 4.861491]]}, "relaxed_by_dft_angstrom": {"symbols": ["Ni", "Ni", "Ni", "Ni", "Ni", "Ni", "Ni", "Ni", "Ni", "Ni", "Ni", "Ni", "Ni", "Ni", "Ni", "Ni", "Ni", "Ni", "Ni", "Ni", "Ni", "Ni", "Ni", "Ni", "Ni", "Ni", "Ni", "Ni", "Ni", "Ni", "Ni", "Ni", "Ni", "Ni", "Ni", "Ni", "Ni", "Ni", "Ni", "Ni", "Ni", "Ni", "Ni", "Ni", "Ni", "Ni", "Ni", "Ni", "Ni", "Ni", "Ni", "Ni", "Ni", "Ni", "Ni", "Ni", "Ni", "Ni", "Ni", "Ni", "Ni", "Ni", "Ni", "Ni", "Ni", "Ni", "Na", "Ni", "Ni", "Ni", "Ni", "Ni", "Ni", "Ni", "Ni", "Ni", "Ni", "Ni", "Ni", "Ni", "Ni", "Ni", "Ni", "Ni", "Ni", "Ni", "Ni", "Ni", "Ni", "Ni", "Ni", "Ni", "Ni", "Ni", "Ni", "Ni"], "cell": [[7.378801, 0.0, 0.0], [0.0, 7.378801, 0.0], [0.0, 0.0, 19.057389]], "positions": [[3.058688, 4.994602, 14.403939], [4.305475, 1.196155, 15.473498], [3.12683, 3.213137, 15.925207], [4.305475, 5.345216, 16.450056], [3.094593, 7.350771, 17.149447], [4.305475, 2.032961, 17.714101], [3.06174, 4.102863, 18.194436], [4.305475, 6.113932, 18.844295], [0.616074, 0.800174, 0.352595], [1.842769, 2.885124, 0.896873], [0.616074, 4.916903, 1.51414], [1.844671, 6.947552, 2.10691], [0.616074, 1.648577, 2.606861], [1.846057, 3.701271, 3.234107], [0.616074, 5.699936, 3.878982], [1.845626, 0.455695, 4.363623], [1.881807, 7.003259, 13.749775], [3.068212, 1.753542, 13.440524], [1.829588, 3.738126, 12.765786], [3.085558, 5.759781, 12.099989], [1.858579, 0.483547, 11.553596], [3.07412, 2.514957, 11.02941], [1.845676, 4.533701, 10.402121], [3.081001, 6.619163, 9.847273], [1.848199, 1.286942, 9.256624], [3.076129, 3.306235, 8.66551], [1.846925, 5.375856, 8.141986], [3.07761, 0.061929, 7.535182], [1.846157, 2.06316, 6.899677], [3.076299, 4.167285, 6.379484], [1.847607, 6.159966, 5.909943], [3.076707, 2.438817, 4.863744], [5.552261, 4.994602, 14.403939], [6.713492, 1.063796, 15.459172], [5.48412, 3.213137, 15.925207], [6.749489, 5.405549, 16.453852], [5.516357, 7.350771, 17.149447], [6.761196, 2.033984, 17.69387], [5.549209, 4.102863, 18.194436], [6.764551, 6.127535, 18.839448], [3.078207, 0.793529, 0.372011], [4.305475, 2.888327, 0.904064], [3.072412, 4.910325, 1.509881], [4.305475, 6.945405, 2.106493], [3.075506, 1.650747, 2.614773], [4.305475, 3.704182, 3.234219], [3.076122, 5.700976, 3.881329], [4.305475, 0.453876, 4.366995], [4.305475, 6.969634, 13.857464], [5.542738, 1.753542, 13.440524], [4.305475, 3.732808, 12.762107], [5.525391, 5.759781, 12.099989], [4.305475, 0.48457, 11.619532], [5.536829, 2.514957, 11.02941], [4.305475, 4.528145, 10.406638], [5.529948, 6.619163, 9.847273], [4.305475, 1.284985, 9.28107], [5.534821, 3.306235, 8.66551], [4.305475, 5.371772, 8.145295], [5.53334, 0.061929, 7.535182], [4.305475, 2.060436, 6.90699], [5.534651, 4.167285, 6.379484], [4.305475, 6.158957, 5.913217], [5.534243, 2.438817, 4.863744], [0.616074, 5.209637, 14.37122], [1.897458, 1.063796, 15.459172], [0.616074, 3.183678, 15.515263], [1.861461, 5.405549, 16.453852], [0.616074, 7.365871, 17.127601], [1.849753, 2.033984, 17.69387], [0.616074, 4.113608, 18.195343], [1.846398, 6.127535, 18.839448], [5.532742, 0.793529, 0.372011], [6.768181, 2.885124, 0.896873], [5.538537, 4.910325, 1.509881], [6.766279, 6.947552, 2.10691], [5.535444, 1.650747, 2.614773], [6.764892, 3.701271, 3.234107], [5.534828, 5.700976, 3.881329], [6.765323, 0.455695, 4.363623], [6.729142, 7.003259, 13.749775], [0.616074, 1.649677, 13.3277], [6.781362, 3.738126, 12.765786], [0.616074, 5.780101, 12.067584], [6.75237, 0.483547, 11.553596], [0.616074, 2.513113, 11.007362], [6.765274, 4.533701, 10.402121], [0.616074, 6.624246, 9.829574], [6.762751, 1.286942, 9.256624], [0.616074, 3.308642, 8.660438], [6.764024, 5.375856, 8.141986], [0.616074, 0.063647, 7.523463], [6.764793, 2.06316, 6.899677], [0.616074, 4.16879, 6.374536], [6.763343, 6.159966, 5.909943], [0.616074, 2.438123, 4.860081]]}}, {"cell": "Σ9(221) tilt boundary with one Na", "site": "in place of one Ni, 0.3 Å from site 3, with like sites only 2.46 Å apart, 13 neighbours at 2.46–3.06 Å and the next at 3.57", "energy_from_the_grain_eV": -0.402, "dft_version": "0.2.0", "k_mesh": [5, 5, 2], "energy_eV": -556779.8806482448, "stress_GPa": [[0.0916, -0.0, -0.0], [-0.0, -1.012, 0.5878], [-0.0, 0.5878, -2.1434]], "total_site_moment_bohr_magnetons": 75.03, "start_made_by": "relaxation in the learned potential PET-OMat", "start_angstrom": {"symbols": ["Ni", "Ni", "Ni", "Ni", "Ni", "Ni", "Ni", "Ni", "Ni", "Ni", "Ni", "Ni", "Ni", "Ni", "Ni", "Ni", "Ni", "Ni", "Ni", "Ni", "Ni", "Ni", "Ni", "Ni", "Ni", "Ni", "Ni", "Ni", "Na", "Ni", "Ni", "Ni", "Ni", "Ni", "Ni", "Ni", "Ni", "Ni", "Ni", "Ni", "Ni", "Ni", "Ni", "Ni", "Ni", "Ni", "Ni", "Ni", "Ni", "Ni", "Ni", "Ni", "Ni", "Ni", "Ni", "Ni", "Ni", "Ni", "Ni", "Ni", "Ni", "Ni", "Ni", "Ni", "Ni", "Ni", "Ni", "Ni", "Ni", "Ni", "Ni", "Ni", "Ni", "Ni", "Ni", "Ni", "Ni", "Ni", "Ni", "Ni", "Ni", "Ni", "Ni", "Ni", "Ni", "Ni", "Ni", "Ni", "Ni", "Ni", "Ni", "Ni", "Ni", "Ni", "Ni", "Ni"], "cell": [[7.378801, 0.0, 0.0], [0.0, 7.378801, 0.0], [0.0, 0.0, 19.057389]], "positions": [[3.076465, 4.933509, 14.385425], [4.307292, 1.297179, 15.424632], [3.077177, 3.276426, 15.939549], [4.306168, 5.41224, 16.408577], [3.075383, 7.40902, 17.046835], [4.307423, 2.083749, 17.6786], [3.077051, 4.16859, 18.186867], [4.305205, 6.204342, 18.779619], [0.614151, 0.851837, 0.316888], [1.845874, 2.943709, 0.867507], [0.615643, 4.989723, 1.452283], [1.845874, 7.001786, 2.046792], [0.612684, 1.708363, 2.564316], [1.845874, 3.782069, 3.17043], [0.618416, 5.769493, 3.861622], [1.845874, 0.514409, 4.274041], [1.845874, 6.926958, 13.935645], [3.077103, 1.651684, 13.386538], [1.845874, 3.650838, 12.764638], [3.074994, 5.709401, 12.162095], [1.845874, 0.394341, 11.655319], [3.07716, 2.432993, 11.03256], [1.845874, 4.455888, 10.442477], [3.07548, 6.527277, 9.914421], [1.845874, 1.186132, 9.344169], [3.082618, 3.23393, 8.688251], [1.845874, 5.277348, 8.173088], [3.130528, -0.105967, 7.665374], [1.845874, 1.796267, 6.75909], [3.085129, 4.192572, 6.384865], [1.845874, 6.215529, 5.917072], [3.12207, 2.572012, 4.7619], [5.535275, 4.940433, 14.380098], [6.763257, 1.297179, 15.424632], [5.535275, 3.278627, 15.934012], [6.764381, 5.41224, 16.408577], [5.535275, 7.409965, 17.054375], [6.763126, 2.083749, 17.6786], [5.535275, 4.171759, 18.183841], [6.765345, 6.204342, 18.779619], [3.077597, 0.851837, 0.316888], [4.309398, 2.943308, 0.86949], [3.076106, 4.989723, 1.452283], [4.302505, 7.012641, 2.085986], [3.079065, 1.708363, 2.564316], [4.319871, 3.79907, 3.158993], [3.073332, 5.769493, 3.861622], [4.29069, 0.522195, 4.389125], [4.305108, 6.929914, 13.9217], [5.535275, 1.648571, 13.380545], [4.307012, 3.651819, 12.767411], [5.535275, 5.717949, 12.147631], [4.304872, 0.401067, 11.627415], [5.535275, 2.429973, 11.027963], [4.31135, 4.46613, 10.453991], [5.535275, 6.553628, 9.880999], [4.295921, 1.216471, 9.286267], [5.535275, 3.227259, 8.68397], [4.320716, 5.27551, 8.183588], [5.535275, 0.000978, 7.572367], [4.351431, 2.006203, 6.872212], [5.535275, 4.15406, 6.405531], [4.312531, 6.171708, 5.913852], [5.535275, 2.521885, 4.817493], [0.615283, 4.933509, 14.385425], [1.845874, 1.301758, 15.425183], [0.614571, 3.276426, 15.939549], [1.845874, 5.408721, 16.40862], [0.616365, 7.40902, 17.046835], [1.845874, 2.084629, 17.676804], [0.614698, 4.16859, 18.186867], [1.845874, 6.199897, 18.772856], [5.535275, 0.851656, 0.333321], [6.761151, 2.943308, 0.86949], [5.535275, 4.998323, 1.450885], [6.768045, 7.012641, 2.085986], [5.535275, 1.702779, 2.594421], [6.750678, 3.79907, 3.158993], [5.535275, 5.786591, 3.854077], [6.77986, 0.522195, 4.389125], [6.765441, 6.929914, 13.9217], [0.614645, 1.651684, 13.386538], [6.763538, 3.651819, 12.767411], [0.616755, 5.709401, 12.162095], [6.765677, 0.401067, 11.627415], [0.614589, 2.432993, 11.03256], [6.759199, 4.46613, 10.453991], [0.616268, 6.527277, 9.914421], [6.774629, 1.216471, 9.286267], [0.60913, 3.23393, 8.688251], [6.749834, 5.27551, 8.183588], [0.56122, -0.105967, 7.665374], [6.719118, 2.006203, 6.872212], [0.606619, 4.192572, 6.384865], [6.758018, 6.171708, 5.913852], [0.569678, 2.572012, 4.7619]]}, "relaxed_by_dft_angstrom": {"symbols": ["Ni", "Ni", "Ni", "Ni", "Ni", "Ni", "Ni", "Ni", "Ni", "Ni", "Ni", "Ni", "Ni", "Ni", "Ni", "Ni", "Ni", "Ni", "Ni", "Ni", "Ni", "Ni", "Ni", "Ni", "Ni", "Ni", "Ni", "Ni", "Na", "Ni", "Ni", "Ni", "Ni", "Ni", "Ni", "Ni", "Ni", "Ni", "Ni", "Ni", "Ni", "Ni", "Ni", "Ni", "Ni", "Ni", "Ni", "Ni", "Ni", "Ni", "Ni", "Ni", "Ni", "Ni", "Ni", "Ni", "Ni", "Ni", "Ni", "Ni", "Ni", "Ni", "Ni", "Ni", "Ni", "Ni", "Ni", "Ni", "Ni", "Ni", "Ni", "Ni", "Ni", "Ni", "Ni", "Ni", "Ni", "Ni", "Ni", "Ni", "Ni", "Ni", "Ni", "Ni", "Ni", "Ni", "Ni", "Ni", "Ni", "Ni", "Ni", "Ni", "Ni", "Ni", "Ni", "Ni"], "cell": [[7.378801, 0.0, 0.0], [0.0, 7.378801, 0.0], [0.0, 0.0, 19.057389]], "positions": [[3.07624, 4.933633, 14.386223], [4.307887, 1.296994, 15.424946], [3.076761, 3.27653, 15.938511], [4.30596, 5.412018, 16.410372], [3.075425, 7.410753, 17.048104], [4.307354, 2.086214, 17.679259], [3.077104, 4.16881, 18.188934], [4.305513, 6.204752, 18.78126], [0.614219, 0.854131, 0.318265], [1.845874, 2.946162, 0.872664], [0.616122, 4.990285, 1.456473], [1.845874, 7.003054, 2.046634], [0.614091, 1.709885, 2.567695], [1.845874, 3.786176, 3.181169], [0.619085, 5.774795, 3.860851], [1.845874, 0.516087, 4.278541], [1.845874, 6.925456, 13.930273], [3.076879, 1.652165, 13.386417], [1.845874, 3.652702, 12.76204], [3.075479, 5.709258, 12.159299], [1.845874, 0.393891, 11.65338], [3.076656, 2.433155, 11.032256], [1.845874, 4.457774, 10.44124], [3.075024, 6.527182, 9.909901], [1.845874, 1.186834, 9.34165], [3.080528, 3.23292, 8.685934], [1.845874, 5.272747, 8.169525], [3.135462, -0.10738, 7.662779], [1.845874, 1.78257, 6.749072], [3.086011, 4.193825, 6.373687], [1.845874, 6.213689, 5.919576], [3.122062, 2.567726, 4.764749], [5.535275, 4.941808, 14.382479], [6.762662, 1.296994, 15.424946], [5.535275, 3.280243, 15.93385], [6.76459, 5.412018, 16.410372], [5.535275, 7.411049, 17.056573], [6.763196, 2.086214, 17.679259], [5.535275, 4.173119, 18.185823], [6.765037, 6.204752, 18.78126], [3.077529, 0.854131, 0.318265], [4.309412, 2.944948, 0.872216], [3.075626, 4.990285, 1.456473], [4.303248, 7.014771, 2.083629], [3.077657, 1.709885, 2.567695], [4.320498, 3.800402, 3.166112], [3.072664, 5.774795, 3.860851], [4.292921, 0.523869, 4.382476], [4.304209, 6.929685, 13.918683], [5.535275, 1.647993, 13.380577], [4.307045, 3.652654, 12.767661], [5.535275, 5.716426, 12.14882], [4.303964, 0.400639, 11.627808], [5.535275, 2.427698, 11.028351], [4.312444, 4.464161, 10.452843], [5.535275, 6.551453, 9.882871], [4.293874, 1.215185, 9.285262], [5.535275, 3.224005, 8.683322], [4.319081, 5.271121, 8.180574], [5.535275, -0.006839, 7.579063], [4.356465, 2.00073, 6.872738], [5.535275, 4.156967, 6.406317], [4.311998, 6.175472, 5.912351], [5.535275, 2.519863, 4.825451], [0.615508, 4.933633, 14.386223], [1.845874, 1.299128, 15.425669], [0.614988, 3.27653, 15.938511], [1.845874, 5.409271, 16.409296], [0.616324, 7.410753, 17.048104], [1.845874, 2.086412, 17.678881], [0.614645, 4.16881, 18.188934], [1.845874, 6.19974, 18.774166], [5.535275, 0.853787, 0.331627], [6.761137, 2.944948, 0.872216], [5.535275, 4.996743, 1.456245], [6.767302, 7.014771, 2.083629], [5.535275, 1.706549, 2.593251], [6.750052, 3.800402, 3.166112], [5.535275, 5.788403, 3.852828], [6.777628, 0.523869, 4.382476], [6.76634, 6.929685, 13.918683], [0.614869, 1.652165, 13.386417], [6.763504, 3.652654, 12.767661], [0.616269, 5.709258, 12.159299], [6.766586, 0.400639, 11.627808], [0.615092, 2.433155, 11.032256], [6.758106, 4.464161, 10.452843], [0.616724, 6.527182, 9.909901], [6.776675, 1.215185, 9.285262], [0.61122, 3.23292, 8.685934], [6.751469, 5.271121, 8.180574], [0.556286, -0.10738, 7.662779], [6.714084, 2.00073, 6.872738], [0.605738, 4.193825, 6.373687], [6.758552, 6.175472, 5.912351], [0.569686, 2.567726, 4.764749]]}}, {"cell": "Σ9(221) tilt boundary with one Na", "site": "in place of one Ni, 0.3 Å from site 4, with like sites only 2.46 Å apart, 11 neighbours at 2.44–2.80 Å and the next at 3.11", "energy_from_the_grain_eV": -0.339, "dft_version": "0.2.0", "k_mesh": [5, 5, 2], "energy_eV": -556779.8428891525, "stress_GPa": [[-0.233, -0.0, -0.0], [-0.0, -2.0088, -0.0319], [-0.0, -0.0319, -1.096]], "total_site_moment_bohr_magnetons": 74.82, "start_made_by": "relaxation in the learned potential PET-OMat", "start_angstrom": {"symbols": ["Ni", "Ni", "Ni", "Ni", "Ni", "Ni", "Ni", "Ni", "Ni", "Ni", "Ni", "Ni", "Ni", "Ni", "Ni", "Ni", "Ni", "Ni", "Ni", "Ni", "Ni", "Ni", "Ni", "Ni", "Ni", "Ni", "Ni", "Ni", "Ni", "Ni", "Ni", "Ni", "Ni", "Ni", "Ni", "Ni", "Ni", "Ni", "Ni", "Ni", "Ni", "Ni", "Ni", "Ni", "Ni", "Ni", "Ni", "Ni", "Ni", "Ni", "Ni", "Ni", "Ni", "Ni", "Ni", "Ni", "Ni", "Ni", "Ni", "Na", "Ni", "Ni", "Ni", "Ni", "Ni", "Ni", "Ni", "Ni", "Ni", "Ni", "Ni", "Ni", "Ni", "Ni", "Ni", "Ni", "Ni", "Ni", "Ni", "Ni", "Ni", "Ni", "Ni", "Ni", "Ni", "Ni", "Ni", "Ni", "Ni", "Ni", "Ni", "Ni", "Ni", "Ni", "Ni", "Ni"], "cell": [[7.378801, 0.0, 0.0], [0.0, 7.378801, 0.0], [0.0, 0.0, 19.057389]], "positions": [[3.075199, 4.973672, 14.387952], [4.306628, 1.286101, 15.43505], [3.075671, 3.271751, 15.921307], [4.305679, 5.385352, 16.431276], [3.076195, 7.388756, 17.060259], [4.306053, 2.072096, 17.68177], [3.07634, 4.137529, 18.202128], [4.306055, 6.172663, 18.793954], [0.615271, 0.835552, 0.324042], [1.845874, 2.904894, 0.892812], [0.615304, 4.939535, 1.471305], [1.845874, 6.993336, 2.048285], [0.613618, 1.667934, 2.607383], [1.845874, 3.718142, 3.220244], [0.633463, 5.750215, 3.774638], [1.845874, 0.460419, 4.362192], [1.845874, 6.95948, 13.896729], [3.075306, 1.687896, 13.392667], [1.845874, 3.695565, 12.763814], [3.078068, 5.75915, 12.142061], [1.845874, 0.439144, 11.611872], [3.07029, 2.477608, 11.040443], [1.845874, 4.527695, 10.449403], [3.088804, 6.593125, 9.854015], [1.845874, 1.235849, 9.272755], [3.057826, 3.276788, 8.729397], [1.845874, 5.356371, 8.171761], [3.037945, 0.00687, 7.511534], [1.845874, 2.011762, 6.911762], [3.033136, 4.121641, 6.441231], [1.845874, 6.093741, 5.86595], [3.077765, 2.444415, 4.863938], [5.535275, 4.972628, 14.389077], [6.763922, 1.286101, 15.43505], [5.535275, 3.273699, 15.925366], [6.764871, 5.385352, 16.431276], [5.535275, 7.389844, 17.062997], [6.764497, 2.072096, 17.68177], [5.535275, 4.138856, 18.205871], [6.764495, 6.172663, 18.793954], [3.076478, 0.835552, 0.324042], [4.307237, 2.906025, 0.900263], [3.076445, 4.939535, 1.471305], [4.306483, 6.989113, 2.058261], [3.07813, 1.667934, 2.607383], [4.308217, 3.72448, 3.236436], [3.058285, 5.750215, 3.774638], [4.299317, 0.441236, 4.378973], [4.305143, 6.960215, 13.902462], [5.535275, 1.686486, 13.388893], [4.30588, 3.692834, 12.76678], [5.535275, 5.7526, 12.149925], [4.306793, 0.441153, 11.614453], [5.535275, 2.474276, 11.02935], [4.306637, 4.517141, 10.4424], [5.535275, 6.584854, 9.863214], [4.292067, 1.248474, 9.29558], [5.535275, 3.267401, 8.714928], [4.291252, 5.323016, 8.157935], [5.535275, 0.099753, 7.238534], [4.244468, 2.164042, 6.955061], [5.535275, 4.141185, 6.438115], [4.241981, 5.971994, 5.793013], [5.535275, 2.423546, 4.898636], [0.616549, 4.973672, 14.387952], [1.845874, 1.28255, 15.433868], [0.616078, 3.271751, 15.921307], [1.845874, 5.384512, 16.429871], [0.615553, 7.388756, 17.060259], [1.845874, 2.071139, 17.678136], [0.615409, 4.137529, 18.202128], [1.845874, 6.171465, 18.790664], [5.535275, 0.836563, 0.331881], [6.763313, 2.906025, 0.900263], [5.535275, 4.94155, 1.479186], [6.764067, 6.989113, 2.058261], [5.535275, 1.667144, 2.625728], [6.762332, 3.72448, 3.236436], [5.535275, 5.750339, 3.800005], [6.771232, 0.441236, 4.378973], [6.765407, 6.960215, 13.902462], [0.616443, 1.687896, 13.392667], [6.764669, 3.692834, 12.76678], [0.613681, 5.75915, 12.142061], [6.763756, 0.441153, 11.614453], [0.621458, 2.477608, 11.040443], [6.763913, 4.517141, 10.4424], [0.602944, 6.593125, 9.854015], [6.778482, 1.248474, 9.29558], [0.633923, 3.276788, 8.729397], [6.779298, 5.323016, 8.157935], [0.653804, 0.00687, 7.511534], [6.826082, 2.164042, 6.955061], [0.658613, 4.121641, 6.441231], [6.828568, 5.971994, 5.793013], [0.613983, 2.444415, 4.863938]]}, "relaxed_by_dft_angstrom": {"symbols": ["Ni", "Ni", "Ni", "Ni", "Ni", "Ni", "Ni", "Ni", "Ni", "Ni", "Ni", "Ni", "Ni", "Ni", "Ni", "Ni", "Ni", "Ni", "Ni", "Ni", "Ni", "Ni", "Ni", "Ni", "Ni", "Ni", "Ni", "Ni", "Ni", "Ni", "Ni", "Ni", "Ni", "Ni", "Ni", "Ni", "Ni", "Ni", "Ni", "Ni", "Ni", "Ni", "Ni", "Ni", "Ni", "Ni", "Ni", "Ni", "Ni", "Ni", "Ni", "Ni", "Ni", "Ni", "Ni", "Ni", "Ni", "Ni", "Ni", "Na", "Ni", "Ni", "Ni", "Ni", "Ni", "Ni", "Ni", "Ni", "Ni", "Ni", "Ni", "Ni", "Ni", "Ni", "Ni", "Ni", "Ni", "Ni", "Ni", "Ni", "Ni", "Ni", "Ni", "Ni", "Ni", "Ni", "Ni", "Ni", "Ni", "Ni", "Ni", "Ni", "Ni", "Ni", "Ni", "Ni"], "cell": [[7.378801, 0.0, 0.0], [0.0, 7.378801, 0.0], [0.0, 0.0, 19.057389]], "positions": [[3.074543, 4.972408, 14.388014], [4.306992, 1.283903, 15.435105], [3.075729, 3.269756, 15.920435], [4.305494, 5.384554, 16.431087], [3.076427, 7.388324, 17.062198], [4.306127, 2.072187, 17.681922], [3.075808, 4.137494, 18.202649], [4.306017, 6.170157, 18.794073], [0.61533, 0.833787, 0.324771], [1.845874, 2.906846, 0.894359], [0.61522, 4.939806, 1.476158], [1.845874, 6.989483, 2.051909], [0.61408, 1.667176, 2.604878], [1.845874, 3.715658, 3.226264], [0.631694, 5.747136, 3.78095], [1.845874, 0.459809, 4.355371], [1.845874, 6.957791, 13.898064], [3.075472, 1.688062, 13.393983], [1.845874, 3.69524, 12.761868], [3.079102, 5.759457, 12.141548], [1.845874, 0.439409, 11.614338], [3.069575, 2.47746, 11.041402], [1.845874, 4.527048, 10.449683], [3.091007, 6.593711, 9.855135], [1.845874, 1.238029, 9.274735], [3.057243, 3.277873, 8.726891], [1.845874, 5.3561, 8.174284], [3.036516, 0.007799, 7.525295], [1.845874, 2.012836, 6.913396], [3.0305, 4.127441, 6.433855], [1.845874, 6.10532, 5.874182], [3.078996, 2.436918, 4.866744], [5.535275, 4.972362, 14.388827], [6.763558, 1.283903, 15.435105], [5.535275, 3.271811, 15.923229], [6.765055, 5.384554, 16.431087], [5.535275, 7.389034, 17.064776], [6.764422, 2.072187, 17.681922], [5.535275, 4.139044, 18.205084], [6.764533, 6.170157, 18.794073], [3.076419, 0.833787, 0.324771], [4.307305, 2.906986, 0.899304], [3.076529, 4.939806, 1.476158], [4.306911, 6.985335, 2.059592], [3.077669, 1.667176, 2.604878], [4.307389, 3.718129, 3.236085], [3.060055, 5.747136, 3.78095], [4.300943, 0.440958, 4.369676], [4.305321, 6.958806, 13.901601], [5.535275, 1.686009, 13.387653], [4.306308, 3.694265, 12.767725], [5.535275, 5.753009, 12.148101], [4.307445, 0.443602, 11.614459], [5.535275, 2.476294, 11.029845], [4.306137, 4.514389, 10.439338], [5.535275, 6.585781, 9.86199], [4.292255, 1.25036, 9.295126], [5.535275, 3.266988, 8.711384], [4.293546, 5.324582, 8.157074], [5.535275, 0.117901, 7.21082], [4.239665, 2.173635, 6.954919], [5.535275, 4.149287, 6.429713], [4.238835, 5.975743, 5.794381], [5.535275, 2.421137, 4.898729], [0.617205, 4.972408, 14.388014], [1.845874, 1.281066, 15.434644], [0.61602, 3.269756, 15.920435], [1.845874, 5.384218, 16.42871], [0.615322, 7.388324, 17.062198], [1.845874, 2.071108, 17.680027], [0.61594, 4.137494, 18.202649], [1.845874, 6.169837, 18.791399], [5.535275, 0.83459, 0.331466], [6.763244, 2.906986, 0.899304], [5.535275, 4.940333, 1.481989], [6.763638, 6.985335, 2.059592], [5.535275, 1.664911, 2.621944], [6.763161, 3.718129, 3.236085], [5.535275, 5.740842, 3.806226], [6.769607, 0.440958, 4.369676], [6.765229, 6.958806, 13.901601], [0.616277, 1.688062, 13.393983], [6.764241, 3.694265, 12.767725], [0.612646, 5.759457, 12.141548], [6.763104, 0.443602, 11.614459], [0.622174, 2.47746, 11.041402], [6.764413, 4.514389, 10.439338], [0.600741, 6.593711, 9.855135], [6.778295, 1.25036, 9.295126], [0.634505, 3.277873, 8.726891], [6.777003, 5.324582, 8.157074], [0.655233, 0.007799, 7.525295], [6.830885, 2.173635, 6.954919], [0.661249, 4.127441, 6.433855], [6.831715, 5.975743, 5.794381], [0.612752, 2.436918, 4.866744]]}}, {"cell": "clean Σ5(100) twist boundary", "dft_version": "0.2.0", "k_mesh": [4, 4, 2], "energy_eV": -584519.1276178955, "stress_GPa": [[1.8382, 0.0, -0.0], [0.0, 1.8382, -0.0], [-0.0, -0.0, 0.2944]], "total_site_moment_bohr_magnetons": 81.76, "start_made_by": "relaxation in the learned potential PET-OMat", "start_angstrom": {"symbols": ["Ni", "Ni", "Ni", "Ni", "Ni", "Ni", "Ni", "Ni", "Ni", "Ni", "Ni", "Ni", "Ni", "Ni", "Ni", "Ni", "Ni", "Ni", "Ni", "Ni", "Ni", "Ni", "Ni", "Ni", "Ni", "Ni", "Ni", "Ni", "Ni", "Ni", "Ni", "Ni", "Ni", "Ni", "Ni", "Ni", "Ni", "Ni", "Ni", "Ni", "Ni", "Ni", "Ni", "Ni", "Ni", "Ni", "Ni", "Ni", "Ni", "Ni", "Ni", "Ni", "Ni", "Ni", "Ni", "Ni", "Ni", "Ni", "Ni", "Ni", "Ni", "Ni", "Ni", "Ni", "Ni", "Ni", "Ni", "Ni", "Ni", "Ni", "Ni", "Ni", "Ni", "Ni", "Ni", "Ni", "Ni", "Ni", "Ni", "Ni", "Ni", "Ni", "Ni", "Ni", "Ni", "Ni", "Ni", "Ni", "Ni", "Ni", "Ni", "Ni", "Ni", "Ni", "Ni", "Ni", "Ni", "Ni", "Ni", "Ni"], "cell": [[7.378801, -2.4596, 0.0], [2.4596, 7.378801, 0.0], [0.0, 0.0, 17.910358]], "positions": [[7.440753, 2.481685, 14.490384], [2.401467, 2.464454, 14.490384], [2.470125, 4.872627, 14.490384], [4.92111, 2.47307, 14.270208], [7.372094, 0.073512, 14.490384], [8.627154, 3.716359, 16.165516], [3.704799, 3.686226, 16.165516], [6.13742, 1.259913, 16.165516], [1.215066, 1.22978, 16.165516], [8.61051, 1.243269, 16.227133], [7.38071, -2.446131, 0.010575], [7.368825, 0.003515, 0.010575], [7.370756, 2.484954, 0.010575], [2.471463, 2.461185, 0.010575], [2.473394, 4.942624, 0.010575], [1.215066, 1.22978, 1.765991], [8.61051, 1.243269, 1.704374], [8.627154, 3.716359, 1.765991], [3.704799, 3.686226, 1.765991], [6.13742, 1.259913, 1.765991], [2.401467, 2.464454, 3.441123], [2.470125, 4.872627, 3.441123], [7.38071, -2.446131, 3.661299], [7.372094, 0.073512, 3.441123], [7.440753, 2.481685, 3.441123], [2.750388, 5.713415, 12.396301], [7.091832, -0.767276, 12.396301], [6.599965, 2.761948, 12.396301], [8.61051, 1.243269, 12.616478], [3.242254, 2.184191, 12.396301], [6.909568, 1.00253, 10.72117], [1.472448, 2.001927, 10.72117], [8.369771, 2.944212, 10.72117], [2.932652, 3.943609, 10.72117], [7.38071, -2.446131, 10.659552], [8.61051, 1.243269, 8.965753], [3.184296, 2.223574, 8.965753], [2.711005, 5.655456, 8.965753], [7.131214, -0.709317, 8.965753], [6.657924, 2.722565, 8.965753], [2.932652, 3.943609, 7.210337], [4.92111, 2.47307, 7.271954], [6.909568, 1.00253, 7.210337], [1.472448, 2.001927, 7.210337], [8.369771, 2.944212, 7.210337], [7.091832, -0.767276, 5.535205], [6.599965, 2.761948, 5.535205], [8.61051, 1.243269, 5.315029], [3.242254, 2.184191, 5.535205], [2.750388, 5.713415, 5.535205], [2.521552, 0.022085, 14.490384], [7.320667, 4.924054, 14.490384], [4.929725, -0.046574, 14.490384], [7.38071, -2.446131, 14.270208], [4.912494, 4.992713, 14.490384], [3.707953, 1.256759, 16.165516], [6.164399, -1.232974, 16.165516], [3.67782, 6.179113, 16.165516], [6.134266, 3.68938, 16.165516], [3.69131, -1.216331, 16.227133], [4.92111, 2.47307, 0.010575], [4.909225, 4.922716, 0.010575], [2.451556, 0.025354, 0.010575], [7.390664, 4.920785, 0.010575], [4.932995, 0.023423, 0.010575], [6.134266, 3.68938, 1.765991], [3.69131, -1.216331, 1.704374], [3.707953, 1.256759, 1.765991], [6.164399, -1.232974, 1.765991], [3.67782, 6.179113, 1.765991], [7.320667, 4.924054, 3.441123], [4.929725, -0.046574, 3.441123], [4.92111, 2.47307, 3.661299], [4.912494, 4.992713, 3.441123], [2.521552, 0.022085, 3.441123], [5.209988, 0.794214, 12.396301], [4.632232, 4.151925, 12.396301], [1.680764, 0.302347, 12.396301], [3.69131, -1.216331, 12.616478], [8.161455, 4.643792, 12.396301], [4.449968, 5.921731, 10.72117], [6.391649, 4.461528, 10.72117], [3.450571, 0.484611, 10.72117], [5.392252, -0.975592, 10.72117], [4.92111, 2.47307, 10.659552], [3.69131, -1.216331, 8.965753], [8.103496, 4.683174, 8.965753], [5.170605, 0.736255, 8.965753], [4.671614, 4.209884, 8.965753], [1.738723, 0.262965, 8.965753], [5.392252, -0.975592, 7.210337], [7.38071, -2.446131, 7.271954], [4.449968, 5.921731, 7.210337], [6.391649, 4.461528, 7.210337], [3.450571, 0.484611, 7.210337], [4.632232, 4.151925, 5.535205], [1.680764, 0.302347, 5.535205], [3.69131, -1.216331, 5.315029], [8.161455, 4.643792, 5.535205], [5.209988, 0.794214, 5.535205]]}, "relaxed_by_dft_angstrom": {"symbols": ["Ni", "Ni", "Ni", "Ni", "Ni", "Ni", "Ni", "Ni", "Ni", "Ni", "Ni", "Ni", "Ni", "Ni", "Ni", "Ni", "Ni", "Ni", "Ni", "Ni", "Ni", "Ni", "Ni", "Ni", "Ni", "Ni", "Ni", "Ni", "Ni", "Ni", "Ni", "Ni", "Ni", "Ni", "Ni", "Ni", "Ni", "Ni", "Ni", "Ni", "Ni", "Ni", "Ni", "Ni", "Ni", "Ni", "Ni", "Ni", "Ni", "Ni", "Ni", "Ni", "Ni", "Ni", "Ni", "Ni", "Ni", "Ni", "Ni", "Ni", "Ni", "Ni", "Ni", "Ni", "Ni", "Ni", "Ni", "Ni", "Ni", "Ni", "Ni", "Ni", "Ni", "Ni", "Ni", "Ni", "Ni", "Ni", "Ni", "Ni", "Ni", "Ni", "Ni", "Ni", "Ni", "Ni", "Ni", "Ni", "Ni", "Ni", "Ni", "Ni", "Ni", "Ni", "Ni", "Ni", "Ni", "Ni", "Ni", "Ni"], "cell": [[7.378801, -2.4596, 0.0], [2.4596, 7.378801, 0.0], [0.0, 0.0, 17.910358]], "positions": [[7.438631, 2.476388, 14.48722], [2.403589, 2.469751, 14.48722], [2.464828, 4.874749, 14.48722], [4.92111, 2.47307, 14.270593], [7.377391, 0.07139, 14.48722], [8.626785, 3.713868, 16.164908], [3.702307, 3.686595, 16.164908], [6.139912, 1.259544, 16.164908], [1.215434, 1.232271, 16.164908], [8.61051, 1.24327, 16.226609], [7.38071, -2.446131, 0.010574], [7.368129, 0.004478, 0.010574], [7.371718, 2.485651, 0.010574], [2.470501, 2.460488, 0.010574], [2.474091, 4.941661, 0.010574], [1.215434, 1.232271, 1.766598], [8.61051, 1.24327, 1.704898], [8.626785, 3.713868, 1.766598], [3.702307, 3.686595, 1.766598], [6.139912, 1.259544, 1.766598], [2.403589, 2.469751, 3.444287], [2.464828, 4.874749, 3.444287], [7.38071, -2.446131, 3.660914], [7.377391, 0.07139, 3.444287], [7.438631, 2.476388, 3.444287], [2.744877, 5.714895, 12.399466], [7.097343, -0.768756, 12.399466], [6.598485, 2.756437, 12.399466], [8.61051, 1.24327, 12.616093], [3.243735, 2.189702, 12.399466], [6.907353, 1.003731, 10.721777], [1.471248, 1.999712, 10.721777], [8.370971, 2.946427, 10.721777], [2.934866, 3.942408, 10.721777], [7.38071, -2.446131, 10.660077], [8.61051, 1.24327, 8.965753], [3.184647, 2.222439, 8.965753], [2.71214, 5.655807, 8.965753], [7.13008, -0.709668, 8.965753], [6.657572, 2.7237, 8.965753], [2.934866, 3.942408, 7.209729], [4.92111, 2.47307, 7.27143], [6.907353, 1.003731, 7.209729], [1.471248, 1.999712, 7.209729], [8.370971, 2.946427, 7.209729], [7.097343, -0.768756, 5.532041], [6.598485, 2.756437, 5.532041], [8.61051, 1.24327, 5.315414], [3.243735, 2.189702, 5.532041], [2.744877, 5.714895, 5.532041], [2.51943, 0.016788, 14.48722], [7.322789, 4.929351, 14.48722], [4.924429, -0.044452, 14.48722], [7.38071, -2.446131, 14.270593], [4.917791, 4.990591, 14.48722], [3.707585, 1.254267, 16.164908], [6.161908, -1.232606, 16.164908], [3.680312, 6.178745, 16.164908], [6.134635, 3.691872, 16.164908], [3.69131, -1.216331, 16.226609], [4.92111, 2.47307, 0.010574], [4.908528, 4.923678, 0.010574], [2.452518, 0.026051, 0.010574], [7.389702, 4.920088, 0.010574], [4.933691, 0.022461, 0.010574], [6.134635, 3.691872, 1.766598], [3.69131, -1.216331, 1.704898], [3.707585, 1.254267, 1.766598], [6.161908, -1.232606, 1.766598], [3.680312, 6.178745, 1.766598], [7.322789, 4.929351, 3.444287], [4.924429, -0.044452, 3.444287], [4.92111, 2.47307, 3.660914], [4.917791, 4.990591, 3.444287], [2.51943, 0.016788, 3.444287], [5.204477, 0.795695, 12.399466], [4.637742, 4.150444, 12.399466], [1.679284, 0.296837, 12.399466], [3.69131, -1.216331, 12.616093], [8.162935, 4.649302, 12.399466], [4.447753, 5.922931, 10.721777], [6.390448, 4.459313, 10.721777], [3.451771, 0.486826, 10.721777], [5.394467, -0.976792, 10.721777], [4.92111, 2.47307, 10.660077], [3.69131, -1.216331, 8.965753], [8.103848, 4.68204, 8.965753], [5.17174, 0.736607, 8.965753], [4.670479, 4.209532, 8.965753], [1.738372, 0.264099, 8.965753], [5.394467, -0.976792, 7.209729], [7.38071, -2.446131, 7.27143], [4.447753, 5.922931, 7.209729], [6.390448, 4.459313, 7.209729], [3.451771, 0.486826, 7.209729], [4.637742, 4.150444, 5.532041], [1.679284, 0.296837, 5.532041], [3.69131, -1.216331, 5.315414], [8.162935, 4.649302, 5.532041], [5.204477, 0.795695, 5.532041]]}}, {"cell": "Σ5(100) twist boundary with one Na", "site": "in place of one Ni, 0.0 Å from site 2, 12 neighbours at 2.61–2.64 Å and the next at 3.38", "energy_from_the_grain_eV": -0.828, "dft_version": "0.2.0", "k_mesh": [4, 4, 2], "energy_eV": -580160.9355173842, "stress_GPa": [[0.5987, -0.0, -0.0], [-0.0, 0.5987, 0.0], [-0.0, 0.0, -0.9982]], "total_site_moment_bohr_magnetons": 80.21, "start_made_by": "relaxation in the learned potential PET-OMat", "start_angstrom": {"symbols": ["Ni", "Ni", "Ni", "Na", "Ni", "Ni", "Ni", "Ni", "Ni", "Ni", "Ni", "Ni", "Ni", "Ni", "Ni", "Ni", "Ni", "Ni", "Ni", "Ni", "Ni", "Ni", "Ni", "Ni", "Ni", "Ni", "Ni", "Ni", "Ni", "Ni", "Ni", "Ni", "Ni", "Ni", "Ni", "Ni", "Ni", "Ni", "Ni", "Ni", "Ni", "Ni", "Ni", "Ni", "Ni", "Ni", "Ni", "Ni", "Ni", "Ni", "Ni", "Ni", "Ni", "Ni", "Ni", "Ni", "Ni", "Ni", "Ni", "Ni", "Ni", "Ni", "Ni", "Ni", "Ni", "Ni", "Ni", "Ni", "Ni", "Ni", "Ni", "Ni", "Ni", "Ni", "Ni", "Ni", "Ni", "Ni", "Ni", "Ni", "Ni", "Ni", "Ni", "Ni", "Ni", "Ni", "Ni", "Ni", "Ni", "Ni", "Ni", "Ni", "Ni", "Ni", "Ni", "Ni", "Ni", "Ni", "Ni", "Ni"], "cell": [[7.378801, -2.4596, 0.0], [2.4596, 7.378801, 0.0], [0.0, 0.0, 17.910358]], "positions": [[7.549885, 2.480689, 14.473985], [2.293769, 2.472387, 14.473985], [2.530625, 4.853023, 14.489155], [4.921827, 2.476538, 14.26357], [7.313028, 0.100053, 14.489155], [8.642695, 3.710852, 16.184916], [3.683515, 3.71874, 16.228052], [6.160139, 1.234336, 16.228052], [1.200958, 1.242224, 16.184916], [8.611228, 1.246738, 16.250013], [7.381428, -2.442662, 0.037078], [7.377025, -0.004539, 0.044666], [7.376419, 2.489107, 0.036639], [2.467235, 2.46397, 0.036639], [2.46663, 4.957615, 0.044666], [1.2157, 1.23497, 1.790849], [8.611228, 1.246738, 1.725663], [8.627953, 3.718107, 1.790849], [3.703528, 3.688602, 1.782391], [6.140126, 1.264475, 1.782391], [2.404865, 2.472349, 3.456802], [2.466511, 4.874988, 3.45746], [7.381428, -2.442662, 3.678013], [7.377142, 0.078089, 3.45746], [7.438789, 2.480727, 3.456802], [2.73146, 5.720298, 12.396145], [7.112194, -0.767221, 12.396145], [6.662045, 2.750002, 12.345149], [8.611228, 1.246738, 12.597485], [3.18161, 2.203075, 12.345149], [6.914051, 1.002973, 10.707646], [1.454007, 1.992586, 10.692828], [8.389647, 2.96049, 10.692828], [2.929602, 3.950103, 10.707646], [7.381428, -2.442662, 10.648005], [8.611228, 1.246738, 8.954224], [3.189391, 2.225652, 8.966139], [2.712974, 5.660025, 8.950048], [7.13068, -0.706949, 8.950048], [6.654262, 2.727424, 8.966139], [2.937337, 3.944289, 7.209456], [4.921827, 2.476538, 7.272687], [6.906316, 1.008787, 7.209456], [1.473944, 2.005168, 7.208073], [8.36971, 2.947909, 7.208073], [7.097822, -0.764222, 5.537798], [6.597522, 2.760343, 5.537097], [8.611228, 1.246738, 5.322217], [3.246133, 2.192734, 5.537097], [2.745832, 5.717298, 5.537798], [2.545342, 0.085336, 14.489155], [7.298312, 4.867741, 14.489155], [4.925979, -0.15152, 14.473985], [7.381428, -2.442662, 14.279733], [4.917676, 5.104597, 14.473985], [3.679626, 1.238226, 16.228052], [6.15614, -1.244331, 16.184916], [3.687514, 6.197408, 16.184916], [6.164029, 3.71485, 16.228052], [3.692027, -1.212862, 16.250013], [4.921827, 2.476538, 0.01742], [4.909259, 4.93113, 0.036639], [2.440749, 0.021341, 0.044666], [7.402905, 4.931736, 0.044666], [4.934394, 0.021946, 0.036639], [6.133891, 3.694837, 1.782391], [3.692027, -1.212862, 1.725663], [3.709764, 1.25824, 1.782391], [6.163394, -1.229589, 1.790849], [3.68026, 6.182665, 1.790849], [7.320276, 4.931854, 3.45746], [4.926017, -0.040424, 3.456802], [4.921827, 2.476538, 3.671307], [4.917638, 4.9935, 3.456802], [2.523378, 0.021222, 3.45746], [5.195291, 0.736321, 12.345149], [4.648363, 4.216755, 12.345149], [1.678067, 0.286172, 12.396145], [3.692027, -1.212862, 12.597485], [8.165586, 4.666905, 12.396145], [4.437876, 5.944358, 10.692828], [6.395392, 4.468763, 10.707646], [3.448261, 0.484314, 10.707646], [5.405779, -0.991281, 10.692828], [4.921827, 2.476538, 10.685977], [3.692027, -1.212862, 8.954224], [8.105315, 4.685393, 8.950048], [5.172713, 0.744103, 8.966139], [4.670941, 4.208974, 8.966139], [1.73834, 0.267684, 8.950048], [5.393198, -0.971345, 7.208073], [7.381428, -2.442662, 7.26357], [4.450457, 5.924422, 7.208073], [6.389578, 4.461028, 7.209456], [3.454075, 0.492049, 7.209456], [4.638022, 4.152233, 5.537097], [1.681066, 0.300544, 5.537798], [3.692027, -1.212862, 5.322217], [8.162587, 4.652532, 5.537798], [5.205632, 0.800844, 5.537097]]}, "relaxed_by_dft_angstrom": {"symbols": ["Ni", "Ni", "Ni", "Na", "Ni", "Ni", "Ni", "Ni", "Ni", "Ni", "Ni", "Ni", "Ni", "Ni", "Ni", "Ni", "Ni", "Ni", "Ni", "Ni", "Ni", "Ni", "Ni", "Ni", "Ni", "Ni", "Ni", "Ni", "Ni", "Ni", "Ni", "Ni", "Ni", "Ni", "Ni", "Ni", "Ni", "Ni", "Ni", "Ni", "Ni", "Ni", "Ni", "Ni", "Ni", "Ni", "Ni", "Ni", "Ni", "Ni", "Ni", "Ni", "Ni", "Ni", "Ni", "Ni", "Ni", "Ni", "Ni", "Ni", "Ni", "Ni", "Ni", "Ni", "Ni", "Ni", "Ni", "Ni", "Ni", "Ni", "Ni", "Ni", "Ni", "Ni", "Ni", "Ni", "Ni", "Ni", "Ni", "Ni", "Ni", "Ni", "Ni", "Ni", "Ni", "Ni", "Ni", "Ni", "Ni", "Ni", "Ni", "Ni", "Ni", "Ni", "Ni", "Ni", "Ni", "Ni", "Ni", "Ni"], "cell": [[7.378801, -2.4596, 0.0], [2.4596, 7.378801, 0.0], [0.0, 0.0, 17.910358]], "positions": [[7.543067, 2.481358, 14.4743], [2.300587, 2.471719, 14.4743], [2.529103, 4.856743, 14.493656], [4.921827, 2.476538, 14.264313], [7.314551, 0.096334, 14.493656], [8.641709, 3.708938, 16.182971], [3.679446, 3.716628, 16.229617], [6.164208, 1.236448, 16.229617], [1.201945, 1.244139, 16.182971], [8.611228, 1.246738, 16.244945], [7.381428, -2.442662, 0.037165], [7.378069, -0.005157, 0.04291], [7.375715, 2.488836, 0.0372], [2.467939, 2.46424, 0.0372], [2.465585, 4.958233, 0.04291], [1.216303, 1.233824, 1.790264], [8.611228, 1.246738, 1.724384], [8.627351, 3.719253, 1.790264], [3.703122, 3.688477, 1.782308], [6.140532, 1.2646, 1.782308], [2.404231, 2.472018, 3.456333], [2.466433, 4.874106, 3.457695], [7.381428, -2.442662, 3.678463], [7.377221, 0.078971, 3.457695], [7.439423, 2.481058, 3.456333], [2.741149, 5.721114, 12.400245], [7.102505, -0.768037, 12.400245], [6.660936, 2.750945, 12.338388], [8.611228, 1.246738, 12.600066], [3.182718, 2.202131, 12.338388], [6.914193, 1.002679, 10.710066], [1.452397, 1.993701, 10.693975], [8.391257, 2.959375, 10.693975], [2.929461, 3.950398, 10.710066], [7.381428, -2.442662, 10.650453], [8.611228, 1.246738, 8.954952], [3.189066, 2.225412, 8.964432], [2.713123, 5.65969, 8.951815], [7.130531, -0.706613, 8.951815], [6.654588, 2.727665, 8.964432], [2.936585, 3.945531, 7.208747], [4.921827, 2.476538, 7.272232], [6.907069, 1.007546, 7.208747], [1.473844, 2.005193, 7.208819], [8.36981, 2.947883, 7.208819], [7.097543, -0.764597, 5.537662], [6.597253, 2.762163, 5.536777], [8.611228, 1.246738, 5.322364], [3.246401, 2.190913, 5.536777], [2.746111, 5.717673, 5.537662], [2.541623, 0.083814, 14.493656], [7.302031, 4.869263, 14.493656], [4.926647, -0.144702, 14.4743], [7.381428, -2.442662, 14.277352], [4.917008, 5.097778, 14.4743], [3.681737, 1.234157, 16.229617], [6.154227, -1.243344, 16.182971], [3.689427, 6.19642, 16.182971], [6.161917, 3.718919, 16.229617], [3.692027, -1.212862, 16.244945], [4.921827, 2.476538, 0.016704], [4.909529, 4.930427, 0.0372], [2.440132, 0.020296, 0.04291], [7.403522, 4.93278, 0.04291], [4.934125, 0.02265, 0.0372], [6.133765, 3.695243, 1.782308], [3.692027, -1.212862, 1.724384], [3.709889, 1.257833, 1.782308], [6.164542, -1.228986, 1.790264], [3.679112, 6.182062, 1.790264], [7.319394, 4.931932, 3.457695], [4.926347, -0.041058, 3.456333], [4.921827, 2.476538, 3.67102], [4.917307, 4.994134, 3.456333], [2.52426, 0.021145, 3.457695], [5.196234, 0.737429, 12.338388], [4.64742, 4.215648, 12.338388], [1.677252, 0.29586, 12.400245], [3.692027, -1.212862, 12.600066], [8.166402, 4.657216, 12.400245], [4.43899, 5.945968, 10.693975], [6.395686, 4.468904, 10.710066], [3.447968, 0.484172, 10.710066], [5.404664, -0.992892, 10.693975], [4.921827, 2.476538, 10.680202], [3.692027, -1.212862, 8.954952], [8.104978, 4.685243, 8.951815], [5.172954, 0.743777, 8.964432], [4.6707, 4.209299, 8.964432], [1.738676, 0.267834, 8.951815], [5.393172, -0.971445, 7.208819], [7.381428, -2.442662, 7.26369], [4.450482, 5.924521, 7.208819], [6.390819, 4.461781, 7.208747], [3.452835, 0.491296, 7.208747], [4.636202, 4.151965, 5.536777], [1.680692, 0.300822, 5.537662], [3.692027, -1.212862, 5.322364], [8.162962, 4.652255, 5.537662], [5.207452, 0.801112, 5.536777]]}}, {"cell": "Σ5(100) twist boundary with one Na", "site": "in place of one Ni, 0.3 Å from site 1, with like sites only 2.27 Å apart, 11 neighbours at 2.37–2.84 Å and the next at 3.10", "energy_from_the_grain_eV": -0.756, "dft_version": "0.2.0", "k_mesh": [4, 4, 2], "energy_eV": -580160.8633692688, "stress_GPa": [[0.7381, 0.0298, -0.3293], [0.0298, 0.3979, -0.2597], [-0.3293, -0.2597, -1.0068]], "total_site_moment_bohr_magnetons": 80.38, "start_made_by": "relaxation in the learned potential PET-OMat", "start_angstrom": {"symbols": ["Ni", "Ni", "Ni", "Ni", "Ni", "Ni", "Ni", "Ni", "Ni", "Ni", "Ni", "Ni", "Ni", "Ni", "Ni", "Ni", "Ni", "Ni", "Ni", "Ni", "Ni", "Ni", "Ni", "Ni", "Ni", "Ni", "Na", "Ni", "Ni", "Ni", "Ni", "Ni", "Ni", "Ni", "Ni", "Ni", "Ni", "Ni", "Ni", "Ni", "Ni", "Ni", "Ni", "Ni", "Ni", "Ni", "Ni", "Ni", "Ni", "Ni", "Ni", "Ni", "Ni", "Ni", "Ni", "Ni", "Ni", "Ni", "Ni", "Ni", "Ni", "Ni", "Ni", "Ni", "Ni", "Ni", "Ni", "Ni", "Ni", "Ni", "Ni", "Ni", "Ni", "Ni", "Ni", "Ni", "Ni", "Ni", "Ni", "Ni", "Ni", "Ni", "Ni", "Ni", "Ni", "Ni", "Ni", "Ni", "Ni", "Ni", "Ni", "Ni", "Ni", "Ni", "Ni", "Ni", "Ni", "Ni", "Ni", "Ni"], "cell": [[7.378801, -2.4596, 0.0], [2.4596, 7.378801, 0.0], [0.0, 0.0, 17.910358]], "positions": [[7.539725, 2.623056, 14.433795], [2.509309, 2.5516, 14.527654], [2.585854, 4.907044, 14.500422], [4.980501, 2.522949, 14.306512], [7.533203, 0.216195, 14.641843], [8.729193, 3.784922, 16.195979], [3.819358, 3.755488, 16.198933], [6.237941, 1.376971, 16.196017], [1.338309, 1.284978, 16.18215], [8.736016, 1.357764, 16.274988], [7.494, -2.373837, 0.025427], [7.476594, 0.08595, 0.017819], [7.468928, 2.571046, 0.034597], [2.569391, 2.531874, 0.034193], [2.584485, 5.021076, 0.039758], [1.315865, 1.299551, 1.781231], [8.698589, 1.327148, 1.717897], [8.724154, 3.784188, 1.775513], [3.805793, 3.758689, 1.767715], [6.244699, 1.332724, 1.786533], [2.498554, 2.566928, 3.418447], [2.573348, 4.933587, 3.443262], [7.436095, -2.414785, 3.649303], [7.47777, 0.119181, 3.445415], [7.540444, 2.570352, 3.500215], [2.67262, 5.708529, 12.378595], [6.925381, -0.813056, 12.604859], [6.466697, 2.569909, 12.383884], [8.620879, 1.317641, 12.626975], [3.05092, 2.158845, 12.374659], [6.766281, 0.943993, 10.675372], [1.368521, 1.937852, 10.691578], [8.268115, 2.853894, 10.681651], [2.837776, 3.893337, 10.700211], [7.27021, -2.533118, 10.644311], [8.499844, 1.163096, 8.948301], [3.082256, 2.165417, 8.932634], [2.614317, 5.582631, 8.939698], [7.021736, -0.783157, 8.976096], [6.542075, 2.666327, 8.939942], [2.83821, 3.877167, 7.195832], [4.813642, 2.420975, 7.251896], [6.81086, 0.930666, 7.201025], [1.362709, 1.931382, 7.187659], [8.269132, 2.879026, 7.214378], [6.979764, -0.815648, 5.478219], [6.511499, 2.670657, 5.537464], [8.565237, 1.203422, 5.325631], [3.143748, 2.103051, 5.521065], [2.63018, 5.671244, 5.559502], [2.64415, 0.108283, 14.437007], [7.4641, 5.072926, 14.527454], [5.04758, 0.074536, 14.538254], [7.527786, -2.51845, 14.38598], [5.034949, 5.040467, 14.488158], [3.798829, 1.330466, 16.197005], [6.282044, -1.151891, 16.187416], [3.81161, 6.225596, 16.192499], [6.24667, 3.784997, 16.174086], [3.793551, -1.124455, 16.234808], [5.028575, 2.554247, 0.033975], [5.021571, 5.002982, 0.032113], [2.556185, 0.094952, 0.033203], [7.489617, 5.000592, 0.023779], [5.038481, 0.102405, 0.02331], [6.236458, 3.759942, 1.787013], [3.785269, -1.133036, 1.721179], [3.805165, 1.320436, 1.774256], [6.265929, -1.160312, 1.757298], [3.787215, 6.255066, 1.793361], [7.420948, 5.026608, 3.419754], [5.037555, 0.012807, 3.442225], [4.975476, 2.500949, 3.651212], [5.018922, 5.041188, 3.448986], [2.624458, 0.114303, 3.502787], [4.92139, 0.792416, 12.377396], [4.527819, 4.091912, 12.442989], [1.691336, 0.145061, 12.35887], [3.70205, -1.307501, 12.601092], [7.993945, 4.39937, 12.433499], [4.366452, 5.837221, 10.695722], [6.286462, 4.356439, 10.725198], [3.340359, 0.426388, 10.659409], [5.258147, -1.065977, 10.683522], [4.786411, 2.42231, 10.638862], [3.578221, -1.299065, 8.937942], [7.997681, 4.611777, 8.956076], [5.068429, 0.670916, 8.943924], [4.571361, 4.143048, 8.94313], [1.620139, 0.199588, 8.950392], [5.302313, -1.044293, 7.202001], [7.269761, -2.495508, 7.2588], [4.351683, 5.85555, 7.195625], [6.289209, 4.392058, 7.182623], [3.348477, 0.419276, 7.214277], [4.521297, 4.102862, 5.477834], [1.587897, 0.215154, 5.536454], [3.647935, -1.254298, 5.327657], [8.065533, 4.563899, 5.52053], [5.090538, 0.748837, 5.559751]]}, "relaxed_by_dft_angstrom": {"symbols": ["Ni", "Ni", "Ni", "Ni", "Ni", "Ni", "Ni", "Ni", "Ni", "Ni", "Ni", "Ni", "Ni", "Ni", "Ni", "Ni", "Ni", "Ni", "Ni", "Ni", "Ni", "Ni", "Ni", "Ni", "Ni", "Ni", "Na", "Ni", "Ni", "Ni", "Ni", "Ni", "Ni", "Ni", "Ni", "Ni", "Ni", "Ni", "Ni", "Ni", "Ni", "Ni", "Ni", "Ni", "Ni", "Ni", "Ni", "Ni", "Ni", "Ni", "Ni", "Ni", "Ni", "Ni", "Ni", "Ni", "Ni", "Ni", "Ni", "Ni", "Ni", "Ni", "Ni", "Ni", "Ni", "Ni", "Ni", "Ni", "Ni", "Ni", "Ni", "Ni", "Ni", "Ni", "Ni", "Ni", "Ni", "Ni", "Ni", "Ni", "Ni", "Ni", "Ni", "Ni", "Ni", "Ni", "Ni", "Ni", "Ni", "Ni", "Ni", "Ni", "Ni", "Ni", "Ni", "Ni", "Ni", "Ni", "Ni", "Ni"], "cell": [[7.378801, -2.4596, 0.0], [2.4596, 7.378801, 0.0], [0.0, 0.0, 17.910358]], "positions": [[7.54272, 2.61564, 14.429334], [2.506973, 2.564744, 14.524068], [2.597029, 4.922602, 14.502046], [4.984645, 2.524496, 14.30612], [7.525718, 0.199017, 14.651696], [8.733212, 3.785856, 16.190408], [3.821266, 3.757534, 16.197342], [6.238488, 1.373816, 16.192353], [1.344033, 1.290125, 16.185429], [8.736696, 1.362232, 16.266224], [7.500257, -2.369674, 0.026716], [7.481799, 0.089326, 0.021446], [7.472774, 2.569116, 0.033186], [2.574649, 2.535588, 0.031504], [2.587329, 5.026192, 0.034733], [1.324623, 1.304371, 1.779373], [8.707403, 1.336727, 1.718019], [8.731836, 3.787463, 1.77813], [3.812437, 3.762892, 1.763621], [6.250886, 1.335615, 1.788259], [2.506463, 2.577811, 3.41651], [2.589985, 4.938269, 3.442769], [7.444316, -2.409249, 3.645639], [7.489413, 0.122349, 3.445654], [7.551321, 2.580083, 3.507278], [2.659183, 5.706942, 12.374314], [6.922018, -0.808515, 12.59535], [6.466281, 2.578203, 12.382831], [8.617392, 1.304124, 12.622705], [3.051446, 2.138484, 12.376087], [6.767458, 0.947279, 10.668636], [1.374267, 1.931906, 10.691745], [8.266977, 2.85455, 10.681376], [2.834814, 3.890384, 10.705297], [7.263217, -2.536323, 10.638385], [8.494465, 1.159312, 8.948009], [3.079553, 2.163098, 8.935961], [2.61014, 5.575645, 8.941343], [7.022694, -0.784003, 8.975062], [6.537027, 2.66573, 8.942994], [2.8317, 3.871756, 7.193244], [4.803718, 2.41748, 7.251315], [6.805632, 0.927404, 7.201277], [1.359742, 1.9246, 7.186162], [8.263883, 2.874415, 7.219442], [6.968798, -0.819685, 5.470161], [6.503062, 2.662609, 5.536717], [8.55759, 1.199044, 5.328778], [3.132966, 2.08888, 5.518907], [2.617261, 5.667665, 5.562556], [2.649234, 0.119851, 14.436089], [7.471224, 5.06849, 14.527418], [5.055882, 0.070471, 14.543369], [7.524391, -2.497482, 14.392168], [5.043499, 5.046045, 14.484974], [3.803989, 1.336744, 16.193771], [6.280856, -1.157754, 16.198435], [3.815808, 6.229453, 16.188081], [6.249993, 3.784675, 16.172363], [3.797196, -1.117815, 16.233511], [5.035616, 2.559792, 0.032555], [5.026157, 5.007147, 0.030007], [2.560806, 0.096432, 0.032451], [7.493125, 4.997945, 0.023458], [5.041936, 0.107163, 0.024267], [6.244714, 3.763822, 1.785944], [3.79255, -1.124847, 1.72159], [3.81163, 1.326474, 1.775466], [6.2718, -1.159497, 1.754329], [3.794385, 6.257686, 1.794479], [7.428885, 5.036146, 3.419177], [5.05307, 0.01806, 3.440453], [4.98267, 2.506528, 3.647228], [5.030828, 5.045475, 3.449877], [2.635917, 0.12623, 3.511366], [4.937518, 0.790656, 12.381127], [4.5088, 4.087278, 12.454567], [1.676594, 0.133564, 12.366717], [3.696491, -1.307717, 12.598538], [7.988545, 4.406778, 12.429365], [4.357715, 5.837597, 10.698131], [6.281574, 4.356959, 10.727762], [3.338964, 0.418488, 10.668732], [5.252549, -1.067535, 10.679421], [4.779742, 2.41626, 10.642354], [3.567854, -1.301534, 8.941854], [7.992734, 4.61404, 8.954731], [5.065718, 0.665555, 8.943952], [4.567925, 4.138291, 8.944413], [1.617078, 0.196568, 8.949025], [5.295536, -1.046472, 7.199457], [7.258826, -2.498719, 7.25937], [4.34323, 5.849184, 7.19724], [6.282612, 4.38741, 7.182118], [3.344232, 0.412839, 7.218668], [4.507256, 4.098225, 5.468462], [1.578676, 0.20366, 5.536787], [3.640394, -1.258401, 5.331471], [8.053391, 4.553072, 5.521873], [5.080999, 0.74456, 5.562274]]}}], "run_times": ["r²SCAN equation of state in the DFT code (1 atoms): 30 s on 16 vCPUs (AMD EPYC).", "vibrations with the learned potential PET-OMat (108 atoms): 71 s on 16 vCPUs (AMD EPYC).", "search for sites, and vibrations, with the learned potential PET-OMat, 4 runs (88 to 108 atoms): 107 to 249 s each on 16 vCPUs (AMD EPYC).", "r²SCAN relaxation, 4 runs (100 to 108 atoms): 260 to 805 s each on 16 vCPUs (AMD EPYC, Intel Xeon).", "search for the boundary's structure with the learned potential PET-OMat, 3 runs (88 to 100 atoms): 43 to 80 s each on 16 vCPUs (AMD EPYC, Intel Xeon).", "r²SCAN relaxation, 9 runs (88 to 100 atoms): 182 to 1,139 s each on 60 vCPUs (AMD EPYC)."]}